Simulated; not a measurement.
{"material": "Pt in Pd at 500 K", "family": "solutes at the grain boundaries of liners, plugs and other chip metals", "design": {"metal": "Pd", "solute": "Pt", "kelvin": 500}, "subject": "A solute's segregation to high-angle grain boundaries of a metal", "method": "The DFT code: r²SCAN with PAW at 420 eV and Gaussian smearing of 0.2 eV, extrapolated to none, with spin where the host is Co, and a starting spin on solutes that may keep one. One solute lies in a crystal of 96 to 128 atoms, or at one of three high-angle boundaries in a periodic bicrystal of 80 to 112. The learned potential PET-OMat (or PET-MAD, for Ti, and for O and F in Co, Mo and W) picks up to four sites at each, and DFT relaxes them. The boundaries' widths, the harmonic vibrations and the thermal expansion come from such a potential. White and Coghlan's isotherm combines the sites. Each energy is corrected, from DFT's stress, for the strain that the cell would release if the grain could swell or the boundary widen. The boundary's stiffness is the potential's.", "check_against_measurements": {"summary": "No usable free energy of one solute was found measured in any of these metals, so the checks are on others. On fourteen pairs in Cu, Ni, Al, Pt and Nb, the change between two solutes was 0.28 eV off, against 0.46 for predicting no change, and on ten in Fe it was 0.55 against 0.35, mostly since P and S were 1.1 and 0.7 eV too strong, with nearly every large change in the right direction. The measured values were about 0.6 of ours, so the error grows with the strength. Four pairs in hcp metals were checked, which is too few for a verdict. Ca and Y in Mg (−0.37 and −0.25 eV) were near the −0.32 and −0.27 that we derived from single boundaries' profiles (Mouhib 2024, whose own value from the peak is about −0.16, and Robson 2016). Co and Cr in Zr were too strong by 1.2 and 0.5 eV, against tracer diffusion's −0.07 and 0 (Corvalán Moya 2007), and the cause is unchecked. In an as-grown Ru film, which needn't be at equilibrium, one impurity that segregates in our calculation wasn't enriched at the boundaries (Wang and co-workers). Nothing checks the deepest site or the added volume, and the clean boundaries' energies, which the reports print, failed a check against hot metals, by threefold in W and Mo.", "properties": {"free energy of segregation to the boundaries": {"bar": "unchecked", "least_change_taken_as_resolved": "0.7 eV"}}, "failed": {"a clean boundary's energy": "an error in a change of 0.60 in the logarithm, against a bar of 0.30 and 0.50 for predicting no change"}}, "limits": "Three ordered boundaries stand for a polycrystal's. The sites fill independently, so solutes neither attract nor repel one another, beyond their own images 5 to 10 Å away. Whether the solute would dissolve or precipitate isn't tested. A site is set aside if the boundary rebuilds around it and stays so without the solute. In the small cell one grain can slide about 1 Å towards a solute. Such sites are kept, and their number is rough. A solute with no preference comes out near −0.05 eV, since the sites that are counted can make several monolayers. The boundaries in Ti, hcp Co and Au include twins or other boundaries of low energy, since some that are more general rebuild in the potential. r²SCAN in the DFT code gives hcp Co a fault of −75 mJ/m², against a measured 27 (Korner 1983), and magnetises Pd, which is held nonmagnetic here. The causes are unchecked. A solute with spin starts from one state in each cell, and no lower one is sought. In test cells of non-magnetic metals, of which only Cu's had a grain boundary, other starts lowered none by more than 0.13 eV, except Co in Au (0.7 eV). At the twist boundaries of Ti and hcp Co, the k-mesh lacks some of the cell's symmetry along its long axis, which the DFT code may warn of. The effect wasn't measured.", "values": [{"property": "volume that one dissolved atom adds", "value": 0.218, "unit": "Å³"}, {"property": "free energy of segregation to the boundaries", "value": -0.078, "unit": "eV"}, {"property": "segregation energy at the deepest site that was calculated", "value": -0.102, "unit": "eV"}], "free_energy_of_segregation_eV_by_kelvin": {"400": -0.072, "500": -0.078, "600": -0.086, "700": -0.094, "800": -0.103, "900": -0.112}, "report": "Pd is fcc here, with a = 3.908 Å and a bulk modulus of 184 GPa.\nIn the grain, Pt (in place of one Pd, 12 neighbours at 2.76 Å and the next at 3.91) changes the volume by +0.22 Å³, or +1% of one Pd atom's. The learned potential PET-OMat relaxed that cell, and r²SCAN's forces on it were too small to ask for a further step.\nThe energy to move one Pt from the grain to each site, without vibrations, so that a negative one attracts it. The learned potential PET-OMat picked and first relaxed these sites, and r²SCAN in the DFT code relaxed them further wherever its forces asked for that. A site's number names a place in that clean boundary, and is the same for every solute in this metal. Its count can take in other sites that are nearly alike.\n  Σ5(210) tilt, clean 0.96 J/m² at 0 K:\n    -0.10 eV, counted as 11.7 sites/nm² (in place of one Pd, 0.1 Å from site 1, 10 neighbours at 2.47–3.15 Å and the next at 3.73)\n    -0.01 eV, counted as 23.4 sites/nm² (in place of one Pd, 0.0 Å from site 6, 12 neighbours at 2.67–2.90 Å and the next at 3.79)\n    +0.01 eV, counted as 11.7 sites/nm² (in place of one Pd, 0.1 Å from site 5, 11 neighbours at 2.67–2.83 Å and the next at 3.70)\n    +0.20 eV, counted as 5.9 sites/nm² (interstitial, 11 neighbours at 2.48–3.25 Å and the next at 3.79)\n  Σ9(221) tilt, clean 0.80 J/m² at 0 K:\n    -0.05 eV, counted as 8.7 sites/nm² (in place of one Pd, 0.0 Å from site 1, with like sites only 2.76 Å apart, 10 neighbours at 2.56–2.77 Å and the next at 3.79)\n    -0.01 eV, counted as 8.7 sites/nm² (in place of one Pd, 0.0 Å from site 7, with like sites only 2.76 Å apart, 11 neighbours at 2.68–2.78 Å and the next at 3.87)\n    +0.01 eV, counted as 13.1 sites/nm² (in place of one Pd, 0.0 Å from site 9, with like sites only 2.75 Å apart, 12 neighbours at 2.73–2.85 Å and the next at 3.83)\n  Σ5(100) twist, clean 0.73 J/m² at 0 K:\n    -0.03 eV, counted as 26.2 sites/nm² (in place of one Pd, 0.0 Å from site 4, 12 neighbours at 2.73–2.79 Å and the next at 3.81)\n    -0.03 eV, counted as 21.0 sites/nm² (in place of one Pd, 0.0 Å from site 1, with like sites only 2.55 Å apart, 10 neighbours at 2.55–2.83 Å and the next at 3.53)\n    +0.10 eV, counted as 5.2 sites/nm² (in place of one Pd, 0.0 Å from site 2, 12 neighbours at 2.83–2.88 Å and the next at 3.87)\nTo the three boundaries together, at 500 K and a quarter of a monolayer, the free energy of segregation is -0.08 eV. It would be -0.09 without the vibrations and thermal expansion, which are the learned potential's, on the structures that it relaxed.", "cells": [{"cell": "clean grain", "k_mesh": [6, 6, 6], "energy_eV": -754458.8097940629, "stress_GPa": [[-0.1881, 0.0, 0.0], [0.0, -0.1881, -0.0], [0.0, -0.0, -0.1881]], "total_site_moment_bohr_magnetons": 0.0, "start_made_by": "the ideal lattice", "start_angstrom": {"symbols": ["Pd", "Pd", "Pd", "Pd", "Pd", "Pd", "Pd", "Pd", "Pd", "Pd", "Pd", "Pd", "Pd", "Pd", "Pd", "Pd", "Pd", "Pd", "Pd", "Pd", "Pd", "Pd", "Pd", "Pd", "Pd", "Pd", "Pd", "Pd", "Pd", "Pd", "Pd", "Pd", "Pd", "Pd", "Pd", "Pd", "Pd", "Pd", "Pd", "Pd", "Pd", "Pd", "Pd", "Pd", "Pd", "Pd", "Pd", "Pd", "Pd", "Pd", "Pd", "Pd", "Pd", "Pd", "Pd", "Pd", "Pd", "Pd", "Pd", "Pd", "Pd", "Pd", "Pd", "Pd", "Pd", "Pd", "Pd", "Pd", "Pd", "Pd", "Pd", "Pd", "Pd", "Pd", "Pd", "Pd", "Pd", "Pd", "Pd", "Pd", "Pd", "Pd", "Pd", "Pd", "Pd", "Pd", "Pd", "Pd", "Pd", "Pd", "Pd", "Pd", "Pd", "Pd", "Pd", "Pd", "Pd", "Pd", "Pd", "Pd", "Pd", "Pd", "Pd", "Pd", "Pd", "Pd", "Pd", "Pd"], "cell": [[11.7243, 0.0, 0.0], [0.0, 11.7243, 0.0], [0.0, 0.0, 11.7243]], "positions": [[0.0, 0.0, 0.0], [0.0, 1.95405, 1.95405], [1.95405, 0.0, 1.95405], [1.95405, 1.95405, 0.0], [0.0, 0.0, 3.9081], [0.0, 1.95405, 5.86215], [1.95405, 0.0, 5.86215], [1.95405, 1.95405, 3.9081], [0.0, 0.0, 7.8162], [0.0, 1.95405, 9.77025], [1.95405, 0.0, 9.77025], [1.95405, 1.95405, 7.8162], [0.0, 3.9081, 0.0], [0.0, 5.86215, 1.95405], [1.95405, 3.9081, 1.95405], [1.95405, 5.86215, 0.0], [0.0, 3.9081, 3.9081], [0.0, 5.86215, 5.86215], [1.95405, 3.9081, 5.86215], [1.95405, 5.86215, 3.9081], [0.0, 3.9081, 7.8162], [0.0, 5.86215, 9.77025], [1.95405, 3.9081, 9.77025], [1.95405, 5.86215, 7.8162], [0.0, 7.8162, 0.0], [0.0, 9.77025, 1.95405], [1.95405, 7.8162, 1.95405], [1.95405, 9.77025, 0.0], [0.0, 7.8162, 3.9081], [0.0, 9.77025, 5.86215], [1.95405, 7.8162, 5.86215], [1.95405, 9.77025, 3.9081], [0.0, 7.8162, 7.8162], [0.0, 9.77025, 9.77025], [1.95405, 7.8162, 9.77025], [1.95405, 9.77025, 7.8162], [3.9081, 0.0, 0.0], [3.9081, 1.95405, 1.95405], [5.86215, 0.0, 1.95405], [5.86215, 1.95405, 0.0], [3.9081, 0.0, 3.9081], [3.9081, 1.95405, 5.86215], [5.86215, 0.0, 5.86215], [5.86215, 1.95405, 3.9081], [3.9081, 0.0, 7.8162], [3.9081, 1.95405, 9.77025], [5.86215, 0.0, 9.77025], [5.86215, 1.95405, 7.8162], [3.9081, 3.9081, 0.0], [3.9081, 5.86215, 1.95405], [5.86215, 3.9081, 1.95405], [5.86215, 5.86215, 0.0], [3.9081, 3.9081, 3.9081], [3.9081, 5.86215, 5.86215], [5.86215, 3.9081, 5.86215], [5.86215, 5.86215, 3.9081], [3.9081, 3.9081, 7.8162], [3.9081, 5.86215, 9.77025], [5.86215, 3.9081, 9.77025], [5.86215, 5.86215, 7.8162], [3.9081, 7.8162, 0.0], [3.9081, 9.77025, 1.95405], [5.86215, 7.8162, 1.95405], [5.86215, 9.77025, 0.0], [3.9081, 7.8162, 3.9081], [3.9081, 9.77025, 5.86215], [5.86215, 7.8162, 5.86215], [5.86215, 9.77025, 3.9081], [3.9081, 7.8162, 7.8162], [3.9081, 9.77025, 9.77025], [5.86215, 7.8162, 9.77025], [5.86215, 9.77025, 7.8162], [7.8162, 0.0, 0.0], [7.8162, 1.95405, 1.95405], [9.77025, 0.0, 1.95405], [9.77025, 1.95405, 0.0], [7.8162, 0.0, 3.9081], [7.8162, 1.95405, 5.86215], [9.77025, 0.0, 5.86215], [9.77025, 1.95405, 3.9081], [7.8162, 0.0, 7.8162], [7.8162, 1.95405, 9.77025], [9.77025, 0.0, 9.77025], [9.77025, 1.95405, 7.8162], [7.8162, 3.9081, 0.0], [7.8162, 5.86215, 1.95405], [9.77025, 3.9081, 1.95405], [9.77025, 5.86215, 0.0], [7.8162, 3.9081, 3.9081], [7.8162, 5.86215, 5.86215], [9.77025, 3.9081, 5.86215], [9.77025, 5.86215, 3.9081], [7.8162, 3.9081, 7.8162], [7.8162, 5.86215, 9.77025], [9.77025, 3.9081, 9.77025], [9.77025, 5.86215, 7.8162], [7.8162, 7.8162, 0.0], [7.8162, 9.77025, 1.95405], [9.77025, 7.8162, 1.95405], [9.77025, 9.77025, 0.0], [7.8162, 7.8162, 3.9081], [7.8162, 9.77025, 5.86215], [9.77025, 7.8162, 5.86215], [9.77025, 9.77025, 3.9081], [7.8162, 7.8162, 7.8162], [7.8162, 9.77025, 9.77025], [9.77025, 7.8162, 9.77025], [9.77025, 9.77025, 7.8162]]}, "relaxed_by_dft_angstrom": {"symbols": ["Pd", "Pd", "Pd", "Pd", "Pd", "Pd", "Pd", "Pd", "Pd", "Pd", "Pd", "Pd", "Pd", "Pd", "Pd", "Pd", "Pd", "Pd", "Pd", "Pd", "Pd", "Pd", "Pd", "Pd", "Pd", "Pd", "Pd", "Pd", "Pd", "Pd", "Pd", "Pd", "Pd", "Pd", "Pd", "Pd", "Pd", "Pd", "Pd", "Pd", "Pd", "Pd", "Pd", "Pd", "Pd", "Pd", "Pd", "Pd", "Pd", "Pd", "Pd", "Pd", "Pd", "Pd", "Pd", "Pd", "Pd", "Pd", "Pd", "Pd", "Pd", "Pd", "Pd", "Pd", "Pd", "Pd", "Pd", "Pd", "Pd", "Pd", "Pd", "Pd", "Pd", "Pd", "Pd", "Pd", "Pd", "Pd", "Pd", "Pd", "Pd", "Pd", "Pd", "Pd", "Pd", "Pd", "Pd", "Pd", "Pd", "Pd", "Pd", "Pd", "Pd", "Pd", "Pd", "Pd", "Pd", "Pd", "Pd", "Pd", "Pd", "Pd", "Pd", "Pd", "Pd", "Pd", "Pd", "Pd"], "cell": [[11.7243, 0.0, 0.0], [0.0, 11.7243, 0.0], [0.0, 0.0, 11.7243]], "positions": [[0.0, 0.0, 0.0], [0.0, 1.95405, 1.95405], [1.95405, 0.0, 1.95405], [1.95405, 1.95405, 0.0], [0.0, 0.0, 3.9081], [0.0, 1.95405, 5.86215], [1.95405, 0.0, 5.86215], [1.95405, 1.95405, 3.9081], [0.0, 0.0, 7.8162], [0.0, 1.95405, 9.77025], [1.95405, 0.0, 9.77025], [1.95405, 1.95405, 7.8162], [0.0, 3.9081, 0.0], [0.0, 5.86215, 1.95405], [1.95405, 3.9081, 1.95405], [1.95405, 5.86215, 0.0], [0.0, 3.9081, 3.9081], [0.0, 5.86215, 5.86215], [1.95405, 3.9081, 5.86215], [1.95405, 5.86215, 3.9081], [0.0, 3.9081, 7.8162], [0.0, 5.86215, 9.77025], [1.95405, 3.9081, 9.77025], [1.95405, 5.86215, 7.8162], [0.0, 7.8162, 0.0], [0.0, 9.77025, 1.95405], [1.95405, 7.8162, 1.95405], [1.95405, 9.77025, 0.0], [0.0, 7.8162, 3.9081], [0.0, 9.77025, 5.86215], [1.95405, 7.8162, 5.86215], [1.95405, 9.77025, 3.9081], [0.0, 7.8162, 7.8162], [0.0, 9.77025, 9.77025], [1.95405, 7.8162, 9.77025], [1.95405, 9.77025, 7.8162], [3.9081, 0.0, 0.0], [3.9081, 1.95405, 1.95405], [5.86215, 0.0, 1.95405], [5.86215, 1.95405, 0.0], [3.9081, 0.0, 3.9081], [3.9081, 1.95405, 5.86215], [5.86215, 0.0, 5.86215], [5.86215, 1.95405, 3.9081], [3.9081, 0.0, 7.8162], [3.9081, 1.95405, 9.77025], [5.86215, 0.0, 9.77025], [5.86215, 1.95405, 7.8162], [3.9081, 3.9081, 0.0], [3.9081, 5.86215, 1.95405], [5.86215, 3.9081, 1.95405], [5.86215, 5.86215, 0.0], [3.9081, 3.9081, 3.9081], [3.9081, 5.86215, 5.86215], [5.86215, 3.9081, 5.86215], [5.86215, 5.86215, 3.9081], [3.9081, 3.9081, 7.8162], [3.9081, 5.86215, 9.77025], [5.86215, 3.9081, 9.77025], [5.86215, 5.86215, 7.8162], [3.9081, 7.8162, 0.0], [3.9081, 9.77025, 1.95405], [5.86215, 7.8162, 1.95405], [5.86215, 9.77025, 0.0], [3.9081, 7.8162, 3.9081], [3.9081, 9.77025, 5.86215], [5.86215, 7.8162, 5.86215], [5.86215, 9.77025, 3.9081], [3.9081, 7.8162, 7.8162], [3.9081, 9.77025, 9.77025], [5.86215, 7.8162, 9.77025], [5.86215, 9.77025, 7.8162], [7.8162, 0.0, 0.0], [7.8162, 1.95405, 1.95405], [9.77025, 0.0, 1.95405], [9.77025, 1.95405, 0.0], [7.8162, 0.0, 3.9081], [7.8162, 1.95405, 5.86215], [9.77025, 0.0, 5.86215], [9.77025, 1.95405, 3.9081], [7.8162, 0.0, 7.8162], [7.8162, 1.95405, 9.77025], [9.77025, 0.0, 9.77025], [9.77025, 1.95405, 7.8162], [7.8162, 3.9081, 0.0], [7.8162, 5.86215, 1.95405], [9.77025, 3.9081, 1.95405], [9.77025, 5.86215, 0.0], [7.8162, 3.9081, 3.9081], [7.8162, 5.86215, 5.86215], [9.77025, 3.9081, 5.86215], [9.77025, 5.86215, 3.9081], [7.8162, 3.9081, 7.8162], [7.8162, 5.86215, 9.77025], [9.77025, 3.9081, 9.77025], [9.77025, 5.86215, 7.8162], [7.8162, 7.8162, 0.0], [7.8162, 9.77025, 1.95405], [9.77025, 7.8162, 1.95405], [9.77025, 9.77025, 0.0], [7.8162, 7.8162, 3.9081], [7.8162, 9.77025, 5.86215], [9.77025, 7.8162, 5.86215], [9.77025, 9.77025, 3.9081], [7.8162, 7.8162, 7.8162], [7.8162, 9.77025, 9.77025], [9.77025, 7.8162, 9.77025], [9.77025, 9.77025, 7.8162]]}}, {"cell": "grain with one Pt", "site": "in place of one Pd, 12 neighbours at 2.76 Å and the next at 3.91", "energy_from_the_grain_eV": 0.0, "k_mesh": [6, 6, 6], "energy_eV": -760009.9796338151, "stress_GPa": [[-0.213, -0.0, -0.0], [-0.0, -0.213, -0.0], [-0.0, -0.0, -0.213]], "total_site_moment_bohr_magnetons": 0.0, "start_made_by": "relaxation in the learned potential PET-OMat", "start_angstrom": {"symbols": ["Pt", "Pd", "Pd", "Pd", "Pd", "Pd", "Pd", "Pd", "Pd", "Pd", "Pd", "Pd", "Pd", "Pd", "Pd", "Pd", "Pd", "Pd", "Pd", "Pd", "Pd", "Pd", "Pd", "Pd", "Pd", "Pd", "Pd", "Pd", "Pd", "Pd", "Pd", "Pd", "Pd", "Pd", "Pd", "Pd", "Pd", "Pd", "Pd", "Pd", "Pd", "Pd", "Pd", "Pd", "Pd", "Pd", "Pd", "Pd", "Pd", "Pd", "Pd", "Pd", "Pd", "Pd", "Pd", "Pd", "Pd", "Pd", "Pd", "Pd", "Pd", "Pd", "Pd", "Pd", "Pd", "Pd", "Pd", "Pd", "Pd", "Pd", "Pd", "Pd", "Pd", "Pd", "Pd", "Pd", "Pd", "Pd", "Pd", "Pd", "Pd", "Pd", "Pd", "Pd", "Pd", "Pd", "Pd", "Pd", "Pd", "Pd", "Pd", "Pd", "Pd", "Pd", "Pd", "Pd", "Pd", "Pd", "Pd", "Pd", "Pd", "Pd", "Pd", "Pd", "Pd", "Pd", "Pd", "Pd"], "cell": [[11.7243, 0.0, 0.0], [0.0, 11.7243, 0.0], [0.0, 0.0, 11.7243]], "positions": [[0.001142, 0.002503, 0.005775], [0.001142, 1.953938, 1.95721], [1.952576, 0.002503, 1.95721], [1.952576, 1.953938, 0.005775], [0.001142, 0.002503, 3.91905], [0.001142, 1.957491, 5.867925], [1.95613, 0.002503, 5.867925], [1.955792, 1.957154, 3.914658], [0.001142, 0.002503, 7.816801], [0.001142, 1.953938, 9.77864], [1.952576, 0.002503, 9.77864], [1.955792, 1.957154, 7.821192], [0.001142, 3.915778, 0.005775], [0.001142, 5.864653, 1.960763], [1.955792, 3.911386, 1.960426], [1.95613, 5.864653, 0.005775], [0.001142, 3.906392, 3.909664], [0.001142, 5.864653, 5.867925], [1.954136, 3.911185, 5.867925], [1.954136, 5.864653, 3.914457], [0.001142, 3.906392, 7.826186], [0.001142, 5.864653, 9.775087], [1.955792, 3.911386, 9.775424], [1.954136, 5.864653, 7.821393], [0.001142, 7.813529, 0.005775], [0.001142, 9.775368, 1.95721], [1.955792, 7.81792, 1.960426], [1.952576, 9.775368, 0.005775], [0.001142, 7.822914, 3.909664], [0.001142, 9.771815, 5.867925], [1.954136, 7.818121, 5.867925], [1.955792, 9.772152, 3.914658], [0.001142, 7.822914, 7.826186], [0.001142, 9.775368, 9.77864], [1.955792, 7.81792, 9.775424], [1.955792, 9.772152, 7.821192], [3.914416, 0.002503, 0.005775], [3.910024, 1.957154, 1.960426], [5.863292, 0.002503, 1.960763], [5.863292, 1.957491, 0.005775], [3.905031, 0.002503, 3.909664], [3.909823, 1.955497, 5.867925], [5.863292, 0.002503, 5.867925], [5.863292, 1.955497, 3.914457], [3.905031, 0.002503, 7.826186], [3.910024, 1.957154, 9.775424], [5.863292, 0.002503, 9.775087], [5.863292, 1.955497, 7.821393], [3.905031, 3.906392, 0.005775], [3.909823, 5.864653, 1.958769], [5.863292, 3.911185, 1.958769], [5.863292, 5.864653, 0.005775], [3.909408, 3.910769, 3.914041], [3.908967, 5.864653, 5.867925], [5.863292, 3.910329, 5.867925], [5.863292, 5.864653, 3.913601], [3.909408, 3.910769, 7.821809], [3.909823, 5.864653, 9.777081], [5.863292, 3.911185, 9.777081], [5.863292, 5.864653, 7.822249], [3.905031, 7.822914, 0.005775], [3.910024, 9.772152, 1.960426], [5.863292, 7.818121, 1.958769], [5.863292, 9.771815, 0.005775], [3.909408, 7.818537, 3.914041], [3.909823, 9.773809, 5.867925], [5.863292, 7.818977, 5.867925], [5.863292, 9.773809, 3.914457], [3.909408, 7.818537, 7.821809], [3.910024, 9.772152, 9.775424], [5.863292, 7.818121, 9.777081], [5.863292, 9.773809, 7.821393], [7.812167, 0.002503, 0.005775], [7.816559, 1.957154, 1.960426], [9.774007, 0.002503, 1.95721], [9.774007, 1.953938, 0.005775], [7.821552, 0.002503, 3.909664], [7.81676, 1.955497, 5.867925], [9.770453, 0.002503, 5.867925], [9.770791, 1.957154, 3.914658], [7.821552, 0.002503, 7.826186], [7.816559, 1.957154, 9.775424], [9.774007, 0.002503, 9.77864], [9.770791, 1.957154, 7.821192], [7.821552, 3.906392, 0.005775], [7.81676, 5.864653, 1.958769], [9.770791, 3.911386, 1.960426], [9.770453, 5.864653, 0.005775], [7.817175, 3.910769, 3.914041], [7.817616, 5.864653, 5.867925], [9.772447, 3.911185, 5.867925], [9.772447, 5.864653, 3.914457], [7.817175, 3.910769, 7.821809], [7.81676, 5.864653, 9.777081], [9.770791, 3.911386, 9.775424], [9.772447, 5.864653, 7.821393], [7.821552, 7.822914, 0.005775], [7.816559, 9.772152, 1.960426], [9.770791, 7.81792, 1.960426], [9.774007, 9.775368, 0.005775], [7.817175, 7.818537, 3.914041], [7.81676, 9.773809, 5.867925], [9.772447, 7.818121, 5.867925], [9.770791, 9.772152, 3.914658], [7.817175, 7.818537, 7.821809], [7.816559, 9.772152, 9.775424], [9.770791, 7.81792, 9.775424], [9.770791, 9.772152, 7.821192]]}, "relaxed_by_dft_angstrom": {"symbols": ["Pt", "Pd", "Pd", "Pd", "Pd", "Pd", "Pd", "Pd", "Pd", "Pd", "Pd", "Pd", "Pd", "Pd", "Pd", "Pd", "Pd", "Pd", "Pd", "Pd", "Pd", "Pd", "Pd", "Pd", "Pd", "Pd", "Pd", "Pd", "Pd", "Pd", "Pd", "Pd", "Pd", "Pd", "Pd", "Pd", "Pd", "Pd", "Pd", "Pd", "Pd", "Pd", "Pd", "Pd", "Pd", "Pd", "Pd", "Pd", "Pd", "Pd", "Pd", "Pd", "Pd", "Pd", "Pd", "Pd", "Pd", "Pd", "Pd", "Pd", "Pd", "Pd", "Pd", "Pd", "Pd", "Pd", "Pd", "Pd", "Pd", "Pd", "Pd", "Pd", "Pd", "Pd", "Pd", "Pd", "Pd", "Pd", "Pd", "Pd", "Pd", "Pd", "Pd", "Pd", "Pd", "Pd", "Pd", "Pd", "Pd", "Pd", "Pd", "Pd", "Pd", "Pd", "Pd", "Pd", "Pd", "Pd", "Pd", "Pd", "Pd", "Pd", "Pd", "Pd", "Pd", "Pd", "Pd", "Pd"], "cell": [[11.7243, 0.0, 0.0], [0.0, 11.7243, 0.0], [0.0, 0.0, 11.7243]], "positions": [[0.001142, 0.002503, 0.005775], [0.001142, 1.953938, 1.95721], [1.952577, 0.002503, 1.95721], [1.952577, 1.953938, 0.005775], [0.001142, 0.002503, 3.91905], [0.001142, 1.957491, 5.867925], [1.95613, 0.002503, 5.867925], [1.955792, 1.957154, 3.914658], [0.001142, 0.002503, 7.816801], [0.001142, 1.953938, 9.77864], [1.952577, 0.002503, 9.77864], [1.955792, 1.957154, 7.821192], [0.001142, 3.915778, 0.005775], [0.001142, 5.864653, 1.960763], [1.955792, 3.911386, 1.960426], [1.95613, 5.864653, 0.005775], [0.001142, 3.906392, 3.909664], [0.001142, 5.864653, 5.867925], [1.954136, 3.911185, 5.867925], [1.954136, 5.864653, 3.914457], [0.001142, 3.906392, 7.826186], [0.001142, 5.864653, 9.775087], [1.955792, 3.911386, 9.775424], [1.954136, 5.864653, 7.821393], [0.001142, 7.813529, 0.005775], [0.001142, 9.775368, 1.95721], [1.955792, 7.81792, 1.960426], [1.952577, 9.775368, 0.005775], [0.001142, 7.822914, 3.909664], [0.001142, 9.771815, 5.867925], [1.954136, 7.818121, 5.867925], [1.955792, 9.772152, 3.914658], [0.001142, 7.822914, 7.826186], [0.001142, 9.775368, 9.77864], [1.955792, 7.81792, 9.775424], [1.955792, 9.772152, 7.821192], [3.914416, 0.002503, 0.005775], [3.910024, 1.957154, 1.960426], [5.863292, 0.002503, 1.960763], [5.863292, 1.957491, 0.005775], [3.905031, 0.002503, 3.909664], [3.909824, 1.955497, 5.867925], [5.863292, 0.002503, 5.867925], [5.863292, 1.955497, 3.914457], [3.905031, 0.002503, 7.826186], [3.910024, 1.957154, 9.775424], [5.863292, 0.002503, 9.775087], [5.863292, 1.955497, 7.821393], [3.905031, 3.906392, 0.005775], [3.909824, 5.864653, 1.958769], [5.863292, 3.911185, 1.958769], [5.863292, 5.864653, 0.005775], [3.909408, 3.910769, 3.914041], [3.908967, 5.864653, 5.867925], [5.863292, 3.910329, 5.867925], [5.863292, 5.864653, 3.913601], [3.909408, 3.910769, 7.821809], [3.909824, 5.864653, 9.777081], [5.863292, 3.911185, 9.777081], [5.863292, 5.864653, 7.822249], [3.905031, 7.822914, 0.005775], [3.910024, 9.772152, 1.960426], [5.863292, 7.818121, 1.958769], [5.863292, 9.771815, 0.005775], [3.909408, 7.818537, 3.914041], [3.909824, 9.773809, 5.867925], [5.863292, 7.818977, 5.867925], [5.863292, 9.773809, 3.914457], [3.909408, 7.818537, 7.821809], [3.910024, 9.772152, 9.775424], [5.863292, 7.818121, 9.777081], [5.863292, 9.773809, 7.821393], [7.812167, 0.002503, 0.005775], [7.816559, 1.957154, 1.960426], [9.774007, 0.002503, 1.95721], [9.774007, 1.953938, 0.005775], [7.821552, 0.002503, 3.909664], [7.81676, 1.955497, 5.867925], [9.770454, 0.002503, 5.867925], [9.770791, 1.957154, 3.914658], [7.821552, 0.002503, 7.826186], [7.816559, 1.957154, 9.775424], [9.774007, 0.002503, 9.77864], [9.770791, 1.957154, 7.821192], [7.821552, 3.906392, 0.005775], [7.81676, 5.864653, 1.958769], [9.770791, 3.911386, 1.960426], [9.770454, 5.864653, 0.005775], [7.817175, 3.910769, 3.914041], [7.817616, 5.864653, 5.867925], [9.772448, 3.911185, 5.867925], [9.772448, 5.864653, 3.914457], [7.817175, 3.910769, 7.821809], [7.81676, 5.864653, 9.777081], [9.770791, 3.911386, 9.775424], [9.772448, 5.864653, 7.821393], [7.821552, 7.822914, 0.005775], [7.816559, 9.772152, 1.960426], [9.770791, 7.81792, 1.960426], [9.774007, 9.775368, 0.005775], [7.817175, 7.818537, 3.914041], [7.81676, 9.773809, 5.867925], [9.772448, 7.818121, 5.867925], [9.770791, 9.772152, 3.914658], [7.817175, 7.818537, 7.821809], [7.816559, 9.772152, 9.775424], [9.770791, 7.81792, 9.775424], [9.770791, 9.772152, 7.821192]]}}, {"cell": "clean Σ5(210) tilt boundary", "k_mesh": [4, 4, 2], "energy_eV": -614736.0621304845, "stress_GPa": [[2.4553, -0.009, 0.0613], [-0.009, 2.2455, 0.0176], [0.0613, 0.0176, -0.5007]], "total_site_moment_bohr_magnetons": 0.0, "start_made_by": "relaxation in the learned potential PET-OMat", "start_angstrom": {"symbols": ["Pd", "Pd", "Pd", "Pd", "Pd", "Pd", "Pd", "Pd", "Pd", "Pd", "Pd", "Pd", "Pd", "Pd", "Pd", "Pd", "Pd", "Pd", "Pd", "Pd", "Pd", "Pd", "Pd", "Pd", "Pd", "Pd", "Pd", "Pd", "Pd", "Pd", "Pd", "Pd", "Pd", "Pd", "Pd", "Pd", "Pd", "Pd", "Pd", "Pd", "Pd", "Pd", "Pd", "Pd", "Pd", "Pd", "Pd", "Pd", "Pd", "Pd", "Pd", "Pd", "Pd", "Pd", "Pd", "Pd", "Pd", "Pd", "Pd", "Pd", "Pd", "Pd", "Pd", "Pd", "Pd", "Pd", "Pd", "Pd", "Pd", "Pd", "Pd", "Pd", "Pd", "Pd", "Pd", "Pd", "Pd", "Pd", "Pd", "Pd", "Pd", "Pd", "Pd", "Pd", "Pd", "Pd", "Pd", "Pd"], "cell": [[7.8162, 0.0, 0.0], [0.0, 8.738777, 0.0], [-1.921483, 1.092347, 19.982565]], "positions": [[0.003328, 1.117722, 15.437052], [1.962753, 2.862383, 16.657819], [0.008077, 4.580934, 17.268816], [0.009167, 1.916829, 18.228467], [1.964155, 3.718393, 19.146506], [5.872721, 1.090583, 19.993841], [1.932519, 1.739813, 0.858611], [3.887507, 3.541377, 1.77665], [3.888597, 0.877273, 2.736301], [1.933921, 2.595823, 3.347298], [1.939297, 8.709873, 4.568064], [1.952086, 2.765202, 14.203869], [3.906492, 4.481781, 13.620165], [-0.002989, 1.815455, 12.638717], [1.949822, 3.610019, 11.7161], [1.949211, 0.979267, 10.899016], [-0.005713, 2.729103, 10.002558], [1.947464, 4.47894, 9.1061], [1.946852, 1.848188, 8.289016], [3.899663, 3.642751, 7.3664], [-0.009818, 0.976425, 6.384951], [1.944588, 2.693004, 5.801248], [1.957378, 5.48711, 15.437052], [3.916803, 7.231772, 16.657819], [1.962127, 8.950322, 17.268816], [1.963217, 6.286218, 18.228467], [3.918205, 8.087782, 19.146506], [0.010571, 5.459971, 19.993841], [3.886569, 6.109202, 0.858611], [5.841557, 7.910766, 1.77665], [5.842647, 5.246661, 2.736301], [3.887971, 6.965212, 3.347298], [3.893347, 4.340485, 4.568064], [3.906136, 7.134591, 14.203869], [5.860542, 8.85117, 13.620165], [1.951061, 6.184844, 12.638717], [3.903872, 7.979407, 11.7161], [3.903261, 5.348656, 10.899016], [1.948337, 7.098492, 10.002558], [3.901514, 8.848328, 9.1061], [3.900902, 6.217576, 8.289016], [5.853713, 8.01214, 7.3664], [1.944232, 5.345814, 6.384951], [3.898638, 7.062393, 5.801248], [3.911428, 1.117722, 15.437052], [5.870853, 2.862383, 16.657819], [3.916177, 4.580934, 17.268816], [3.917267, 1.916829, 18.228467], [5.872255, 3.718393, 19.146506], [1.964621, 1.090583, 19.993841], [5.840619, 1.739813, 0.858611], [-0.020593, 3.541377, 1.77665], [-0.019503, 0.877273, 2.736301], [5.842021, 2.595823, 3.347298], [5.847397, 8.709873, 4.568064], [5.860186, 2.765202, 14.203869], [-0.001608, 4.481781, 13.620165], [3.905111, 1.815455, 12.638717], [5.857922, 3.610019, 11.7161], [5.857311, 0.979267, 10.899016], [3.902387, 2.729103, 10.002558], [5.855564, 4.47894, 9.1061], [5.854952, 1.848188, 8.289016], [-0.008437, 3.642751, 7.3664], [3.898282, 0.976425, 6.384951], [5.852688, 2.693004, 5.801248], [5.865478, 5.48711, 15.437052], [0.008703, 7.231772, 16.657819], [5.870227, 8.950322, 17.268816], [5.871317, 6.286218, 18.228467], [0.010105, 8.087782, 19.146506], [3.918671, 5.459971, 19.993841], [-0.021531, 6.109202, 0.858611], [1.933457, 7.910766, 1.77665], [1.934547, 5.246661, 2.736301], [-0.020129, 6.965212, 3.347298], [-0.014753, 4.340485, 4.568064], [-0.001964, 7.134591, 14.203869], [1.952442, 8.85117, 13.620165], [5.859161, 6.184844, 12.638717], [-0.004228, 7.979407, 11.7161], [-0.004839, 5.348656, 10.899016], [5.856437, 7.098492, 10.002558], [-0.006586, 8.848328, 9.1061], [-0.007198, 6.217576, 8.289016], [1.945613, 8.01214, 7.3664], [5.852332, 5.345814, 6.384951], [-0.009462, 7.062393, 5.801248]]}, "relaxed_by_dft_angstrom": {"symbols": ["Pd", "Pd", "Pd", "Pd", "Pd", "Pd", "Pd", "Pd", "Pd", "Pd", "Pd", "Pd", "Pd", "Pd", "Pd", "Pd", "Pd", "Pd", "Pd", "Pd", "Pd", "Pd", "Pd", "Pd", "Pd", "Pd", "Pd", "Pd", "Pd", "Pd", "Pd", "Pd", "Pd", "Pd", "Pd", "Pd", "Pd", "Pd", "Pd", "Pd", "Pd", "Pd", "Pd", "Pd", "Pd", "Pd", "Pd", "Pd", "Pd", "Pd", "Pd", "Pd", "Pd", "Pd", "Pd", "Pd", "Pd", "Pd", "Pd", "Pd", "Pd", "Pd", "Pd", "Pd", "Pd", "Pd", "Pd", "Pd", "Pd", "Pd", "Pd", "Pd", "Pd", "Pd", "Pd", "Pd", "Pd", "Pd", "Pd", "Pd", "Pd", "Pd", "Pd", "Pd", "Pd", "Pd", "Pd", "Pd"], "cell": [[7.8162, 0.0, 0.0], [0.0, 8.738777, 0.0], [-1.921483, 1.092347, 19.982565]], "positions": [[0.003328, 1.117722, 15.437052], [1.962753, 2.862383, 16.657819], [0.008077, 4.580934, 17.268816], [0.009167, 1.916829, 18.228467], [1.964155, 3.718393, 19.146506], [5.872721, 1.090583, 19.993841], [1.932519, 1.739813, 0.858611], [3.887507, 3.541377, 1.77665], [3.888597, 0.877273, 2.736301], [1.933921, 2.595823, 3.347298], [1.939297, 8.709873, 4.568064], [1.952086, 2.765202, 14.203869], [3.906492, 4.481781, 13.620165], [-0.002989, 1.815455, 12.638717], [1.949822, 3.610019, 11.7161], [1.949211, 0.979267, 10.899016], [-0.005713, 2.729103, 10.002558], [1.947464, 4.47894, 9.1061], [1.946852, 1.848188, 8.289016], [3.899663, 3.642751, 7.3664], [-0.009818, 0.976425, 6.384951], [1.944588, 2.693004, 5.801248], [1.957378, 5.48711, 15.437052], [3.916803, 7.231772, 16.657819], [1.962127, 8.950322, 17.268816], [1.963217, 6.286218, 18.228467], [3.918205, 8.087782, 19.146506], [0.010571, 5.459971, 19.993841], [3.886569, 6.109202, 0.858611], [5.841557, 7.910766, 1.77665], [5.842647, 5.246661, 2.736301], [3.887971, 6.965212, 3.347298], [3.893347, 4.340485, 4.568064], [3.906136, 7.134591, 14.203869], [5.860542, 8.85117, 13.620165], [1.951061, 6.184844, 12.638717], [3.903872, 7.979407, 11.7161], [3.903261, 5.348656, 10.899016], [1.948337, 7.098492, 10.002558], [3.901514, 8.848328, 9.1061], [3.900902, 6.217576, 8.289016], [5.853713, 8.01214, 7.3664], [1.944232, 5.345814, 6.384951], [3.898638, 7.062393, 5.801248], [3.911428, 1.117722, 15.437052], [5.870853, 2.862383, 16.657819], [3.916177, 4.580934, 17.268816], [3.917267, 1.916829, 18.228467], [5.872255, 3.718393, 19.146506], [1.964621, 1.090583, 19.993841], [5.840619, 1.739813, 0.858611], [-0.020593, 3.541377, 1.77665], [-0.019503, 0.877273, 2.736301], [5.842021, 2.595823, 3.347298], [5.847397, 8.709873, 4.568064], [5.860186, 2.765202, 14.203869], [-0.001608, 4.481781, 13.620165], [3.905111, 1.815455, 12.638717], [5.857922, 3.610019, 11.7161], [5.857311, 0.979267, 10.899016], [3.902387, 2.729103, 10.002558], [5.855564, 4.47894, 9.1061], [5.854952, 1.848188, 8.289016], [-0.008437, 3.642751, 7.3664], [3.898282, 0.976425, 6.384951], [5.852688, 2.693004, 5.801248], [5.865478, 5.48711, 15.437052], [0.008703, 7.231772, 16.657819], [5.870227, 8.950322, 17.268816], [5.871317, 6.286218, 18.228467], [0.010105, 8.087782, 19.146506], [3.918671, 5.459971, 19.993841], [-0.021531, 6.109202, 0.858611], [1.933457, 7.910766, 1.77665], [1.934547, 5.246661, 2.736301], [-0.020129, 6.965212, 3.347298], [-0.014753, 4.340485, 4.568064], [-0.001964, 7.134591, 14.203869], [1.952442, 8.85117, 13.620165], [5.859161, 6.184844, 12.638717], [-0.004228, 7.979407, 11.7161], [-0.004839, 5.348656, 10.899016], [5.856437, 7.098492, 10.002558], [-0.006586, 8.848328, 9.1061], [-0.007198, 6.217576, 8.289016], [1.945613, 8.01214, 7.3664], [5.852332, 5.345814, 6.384951], [-0.009462, 7.062393, 5.801248]]}}, {"cell": "Σ5(210) tilt boundary with one Pt", "site": "in place of one Pd, 0.1 Å from site 1, 10 neighbours at 2.47–3.15 Å and the next at 3.73", "energy_from_the_grain_eV": -0.102, "k_mesh": [4, 4, 2], "energy_eV": -620287.3334316316, "stress_GPa": [[2.3854, -0.0066, 0.0587], [-0.0066, 2.0983, -0.1018], [0.0587, -0.1018, -0.3766]], "total_site_moment_bohr_magnetons": 0.0, "start_made_by": "relaxation in the learned potential PET-OMat", "start_angstrom": {"symbols": ["Pd", "Pd", "Pd", "Pd", "Pd", "Pd", "Pd", "Pd", "Pd", "Pd", "Pd", "Pd", "Pd", "Pd", "Pd", "Pd", "Pd", "Pd", "Pd", "Pd", "Pd", "Pd", "Pd", "Pd", "Pd", "Pd", "Pd", "Pd", "Pd", "Pd", "Pd", "Pd", "Pd", "Pd", "Pd", "Pd", "Pd", "Pd", "Pd", "Pd", "Pd", "Pd", "Pd", "Pt", "Pd", "Pd", "Pd", "Pd", "Pd", "Pd", "Pd", "Pd", "Pd", "Pd", "Pd", "Pd", "Pd", "Pd", "Pd", "Pd", "Pd", "Pd", "Pd", "Pd", "Pd", "Pd", "Pd", "Pd", "Pd", "Pd", "Pd", "Pd", "Pd", "Pd", "Pd", "Pd", "Pd", "Pd", "Pd", "Pd", "Pd", "Pd", "Pd", "Pd", "Pd", "Pd", "Pd", "Pd"], "cell": [[7.8162, 0.0, 0.0], [0.0, 8.738777, 0.0], [-1.921483, 1.092347, 19.982565]], "positions": [[0.00265, 1.112621, 15.44059], [1.963096, 2.789698, 16.666473], [0.009179, 4.506743, 17.266552], [0.009424, 1.837126, 18.238116], [1.966225, 3.635964, 19.15508], [5.874508, 1.005825, 20.005817], [1.933083, 1.651045, 0.870483], [3.889218, 3.446315, 1.784779], [3.889443, 0.782906, 2.730399], [1.937436, 2.498705, 3.364984], [1.956902, 8.666794, 4.573935], [1.949805, 2.830425, 14.210498], [3.904936, 4.548931, 13.614368], [-0.00435, 1.887755, 12.644142], [1.948645, 3.683779, 11.720262], [1.946262, 1.055954, 10.90459], [-0.0063, 2.810128, 10.004599], [1.944653, 4.560524, 9.10342], [1.939691, 1.931838, 8.297048], [3.898574, 3.714394, 7.373396], [-0.010896, 1.057904, 6.364109], [1.933254, 2.77702, 5.809372], [1.956669, 5.482179, 15.440532], [3.917262, 7.160829, 16.670227], [1.963191, 8.877035, 17.269156], [1.964113, 6.206508, 18.237483], [3.918928, 8.00616, 19.160154], [0.013391, 5.373726, 19.998726], [3.888154, 6.02445, 0.879282], [5.84, 7.817451, 1.790778], [5.848112, 5.149506, 2.72898], [3.889794, 6.855986, 3.384819], [3.892997, 4.306073, 4.560296], [3.904179, 7.198093, 14.214615], [5.859104, 8.918571, 13.618], [1.950111, 6.255233, 12.646433], [3.903269, 8.051701, 11.727261], [3.902395, 5.426074, 10.896077], [1.946799, 7.176081, 10.013865], [3.900877, 8.933857, 9.122633], [3.899962, 6.295748, 8.295657], [5.858582, 8.099784, 7.383598], [1.972005, 5.441768, 6.348299], [3.896114, 7.189482, 5.83369], [3.911581, 1.113364, 15.440766], [5.872062, 2.789336, 16.665896], [3.917242, 4.506557, 17.265805], [3.919087, 1.837316, 18.237553], [5.873701, 3.635822, 19.155212], [1.966642, 1.005952, 19.999842], [5.843675, 1.650844, 0.870892], [-0.019578, 3.442039, 1.786709], [-0.018161, 0.780187, 2.756977], [5.84112, 2.497805, 3.365793], [5.829398, 8.665563, 4.573473], [5.858462, 2.831222, 14.210052], [-0.002918, 4.549142, 13.614635], [3.903755, 1.887932, 12.644748], [5.857262, 3.683825, 11.719843], [5.858444, 1.056165, 10.904583], [3.901625, 2.809774, 10.008544], [5.856992, 4.560649, 9.102839], [5.860655, 1.931779, 8.297253], [-0.009307, 3.748606, 7.360684], [3.897417, 1.07672, 6.389791], [5.860261, 2.777491, 5.81], [5.865573, 5.481924, 15.441379], [0.009806, 7.161071, 16.669657], [5.871198, 8.875997, 17.270994], [5.872474, 6.206945, 18.238139], [0.013061, 8.006002, 19.16002], [3.91954, 5.374136, 19.998347], [-0.019454, 6.020909, 0.869817], [1.937706, 7.817781, 1.791024], [1.931745, 5.150225, 2.728607], [-0.019026, 6.873121, 3.362674], [-0.01465, 4.325099, 4.564529], [-0.004448, 7.19828, 14.213905], [1.950821, 8.918083, 13.616884], [5.857208, 6.255075, 12.646383], [-0.005401, 8.051666, 11.725551], [-0.005798, 5.424958, 10.901581], [5.856782, 7.176121, 10.013557], [-0.007471, 8.926098, 9.106314], [-0.007874, 6.296784, 8.293903], [1.938509, 8.099947, 7.384099], [5.822274, 5.442094, 6.347327], [-0.011124, 7.133747, 5.809342]]}, "relaxed_by_dft_angstrom": {"symbols": ["Pd", "Pd", "Pd", "Pd", "Pd", "Pd", "Pd", "Pd", "Pd", "Pd", "Pd", "Pd", "Pd", "Pd", "Pd", "Pd", "Pd", "Pd", "Pd", "Pd", "Pd", "Pd", "Pd", "Pd", "Pd", "Pd", "Pd", "Pd", "Pd", "Pd", "Pd", "Pd", "Pd", "Pd", "Pd", "Pd", "Pd", "Pd", "Pd", "Pd", "Pd", "Pd", "Pd", "Pt", "Pd", "Pd", "Pd", "Pd", "Pd", "Pd", "Pd", "Pd", "Pd", "Pd", "Pd", "Pd", "Pd", "Pd", "Pd", "Pd", "Pd", "Pd", "Pd", "Pd", "Pd", "Pd", "Pd", "Pd", "Pd", "Pd", "Pd", "Pd", "Pd", "Pd", "Pd", "Pd", "Pd", "Pd", "Pd", "Pd", "Pd", "Pd", "Pd", "Pd", "Pd", "Pd", "Pd", "Pd"], "cell": [[7.8162, 0.0, 0.0], [0.0, 8.738777, 0.0], [-1.921483, 1.092347, 19.982565]], "positions": [[0.002081, 1.114941, 15.442118], [1.963359, 2.783901, 16.666812], [0.009262, 4.501509, 17.257849], [0.009634, 1.833437, 18.238373], [1.965109, 3.632773, 19.152424], [5.873915, 1.004108, 20.004897], [1.933124, 1.650117, 0.870066], [3.888735, 3.444807, 1.783788], [3.890077, 0.781154, 2.735921], [1.935987, 2.495446, 3.364324], [1.953245, 8.67265, 4.570574], [1.950453, 2.836466, 14.206549], [3.90522, 4.551146, 13.62533], [-0.004681, 1.884204, 12.646693], [1.947859, 3.679404, 11.717996], [1.945404, 1.04932, 10.909449], [-0.006848, 2.81095, 10.007449], [1.944206, 4.571275, 9.102156], [1.939037, 1.941299, 8.303419], [3.899314, 3.721878, 7.377158], [-0.009746, 1.062165, 6.360654], [1.935302, 2.781251, 5.814386], [1.956682, 5.484826, 15.440118], [3.918088, 7.156159, 16.670825], [1.962668, 8.871214, 17.263295], [1.96401, 6.202117, 18.235912], [3.918885, 8.003667, 19.158312], [0.012584, 5.370853, 19.996028], [3.887896, 6.022124, 0.874263], [5.840957, 7.816801, 1.790059], [5.847687, 5.147229, 2.730451], [3.889561, 6.852335, 3.375792], [3.894658, 4.301682, 4.556474], [3.903667, 7.203856, 14.210507], [5.859174, 8.919928, 13.629222], [1.950136, 6.251958, 12.647518], [3.902407, 8.047113, 11.724609], [3.902072, 5.418767, 10.899821], [1.946358, 7.177041, 10.015333], [3.900789, 8.944082, 9.121967], [3.900303, 6.305682, 8.298315], [5.857492, 8.105662, 7.385681], [1.96985, 5.441717, 6.337812], [3.898171, 7.188921, 5.826575], [3.911326, 1.114282, 15.44178], [5.871409, 2.785569, 16.667232], [3.915943, 4.501386, 17.258251], [3.918226, 1.833315, 18.238408], [5.873315, 3.632714, 19.153276], [1.965634, 1.003276, 20.00061], [5.84245, 1.650177, 0.869967], [-0.019133, 3.441258, 1.784747], [-0.017909, 0.776999, 2.756932], [5.842624, 2.495442, 3.363987], [5.83616, 8.672321, 4.570119], [5.857389, 2.835319, 14.206869], [-0.003674, 4.551119, 13.627448], [3.903438, 1.884568, 12.645584], [5.856982, 3.679442, 11.718269], [5.858587, 1.049244, 10.909499], [3.901454, 2.810896, 10.009446], [5.857148, 4.571344, 9.102097], [5.861667, 1.941193, 8.303171], [-0.009036, 3.7553, 7.366143], [3.898346, 1.077275, 6.382721], [5.86171, 2.781054, 5.813989], [5.864633, 5.48453, 15.4419], [0.0087, 7.156411, 16.67091], [5.87075, 8.872021, 17.265251], [5.872008, 6.20179, 18.237761], [0.011474, 8.003566, 19.158225], [3.918826, 5.370822, 19.996187], [-0.020287, 6.019413, 0.868574], [1.936981, 7.816597, 1.79021], [1.932535, 5.147359, 2.730653], [-0.018795, 6.86702, 3.362305], [-0.013505, 4.320736, 4.561937], [-0.003767, 7.203872, 14.210865], [1.950643, 8.920639, 13.629692], [5.856727, 6.252124, 12.647828], [-0.005586, 8.04692, 11.724307], [-0.006284, 5.418512, 10.90727], [5.856343, 7.177122, 10.015182], [-0.007447, 8.93424, 9.10653], [-0.007698, 6.306936, 8.299041], [1.940895, 8.105867, 7.386046], [5.826508, 5.441754, 6.337237], [-0.009539, 7.143164, 5.813771]]}}, {"cell": "Σ5(210) tilt boundary with one Pt", "site": "in place of one Pd, 0.0 Å from site 6, 12 neighbours at 2.67–2.90 Å and the next at 3.79", "energy_from_the_grain_eV": -0.009, "k_mesh": [4, 4, 2], "energy_eV": -620287.240743295, "stress_GPa": [[2.413, -0.0087, 0.0566], [-0.0087, 2.1853, -0.0135], [0.0566, -0.0135, -0.4076]], "total_site_moment_bohr_magnetons": 0.0, "start_made_by": "relaxation in the learned potential PET-OMat", "start_angstrom": {"symbols": ["Pd", "Pd", "Pd", "Pt", "Pd", "Pd", "Pd", "Pd", "Pd", "Pd", "Pd", "Pd", "Pd", "Pd", "Pd", "Pd", "Pd", "Pd", "Pd", "Pd", "Pd", "Pd", "Pd", "Pd", "Pd", "Pd", "Pd", "Pd", "Pd", "Pd", "Pd", "Pd", "Pd", "Pd", "Pd", "Pd", "Pd", "Pd", "Pd", "Pd", "Pd", "Pd", "Pd", "Pd", "Pd", "Pd", "Pd", "Pd", "Pd", "Pd", "Pd", "Pd", "Pd", "Pd", "Pd", "Pd", "Pd", "Pd", "Pd", "Pd", "Pd", "Pd", "Pd", "Pd", "Pd", "Pd", "Pd", "Pd", "Pd", "Pd", "Pd", "Pd", "Pd", "Pd", "Pd", "Pd", "Pd", "Pd", "Pd", "Pd", "Pd", "Pd", "Pd", "Pd", "Pd", "Pd", "Pd", "Pd"], "cell": [[7.8162, 0.0, 0.0], [0.0, 8.738777, 0.0], [-1.921483, 1.092347, 19.982565]], "positions": [[0.00131, 1.120999, 15.445403], [1.953047, 2.857316, 16.664351], [0.007988, 4.575237, 17.286945], [0.008923, 1.918355, 18.241754], [1.962629, 3.71721, 19.152221], [5.878549, 1.091742, 19.995842], [1.932797, 1.739547, 0.868855], [3.888612, 3.539526, 1.782488], [3.889018, 0.873821, 2.742094], [1.933955, 2.594354, 3.351352], [1.940051, 8.714819, 4.575107], [1.955013, 2.769767, 14.207101], [3.905313, 4.488184, 13.62413], [-0.003237, 1.820432, 12.646038], [1.9494, 3.615802, 11.720544], [1.949089, 0.985046, 10.904696], [-0.00517, 2.735361, 10.007794], [1.947773, 4.48557, 9.11109], [1.947395, 1.855306, 8.294938], [3.900053, 3.65155, 7.370639], [-0.009353, 0.985558, 6.390359], [1.94391, 2.702468, 5.806603], [1.955645, 5.487735, 15.44269], [3.916656, 7.245226, 16.665082], [1.949528, 8.949501, 17.277826], [1.967908, 6.284385, 18.234223], [3.918415, 8.086379, 19.153605], [0.010938, 5.468668, 20.002247], [3.88964, 6.107264, 0.866725], [5.84161, 7.913105, 1.774983], [5.842683, 5.243506, 2.738469], [3.891646, 6.962316, 3.355949], [3.894031, 4.342071, 4.572465], [3.905489, 7.135792, 14.211266], [5.858652, 8.85655, 13.625037], [1.949886, 6.190499, 12.644649], [3.904014, 7.984598, 11.722737], [3.903236, 5.354972, 10.904549], [1.948781, 7.104448, 10.008767], [3.902007, 8.85533, 9.112045], [3.901399, 6.224524, 8.295632], [5.8536, 8.020571, 7.372455], [1.944267, 5.35473, 6.388866], [3.897998, 7.07066, 5.809103], [3.912056, 1.118977, 15.444707], [5.879632, 2.855979, 16.663873], [3.916163, 4.57897, 17.26002], [3.916735, 1.913999, 18.232755], [5.874331, 3.716931, 19.151691], [1.959912, 1.091888, 19.995934], [5.84124, 1.738241, 0.863956], [-0.021299, 3.539441, 1.782499], [-0.019891, 0.873817, 2.74245], [5.841827, 2.591269, 3.352784], [5.847133, 8.711545, 4.57374], [5.854979, 2.770763, 14.206543], [-0.001946, 4.485664, 13.624507], [3.904363, 1.82055, 12.642482], [5.85832, 3.615663, 11.720243], [5.857402, 0.985658, 10.904326], [3.902421, 2.73595, 10.007349], [5.856138, 4.485932, 9.111072], [5.855091, 1.85602, 8.294643], [-0.008534, 3.651186, 7.371428], [3.898199, 0.985352, 6.390327], [5.852585, 2.700178, 5.806141], [5.86584, 5.48555, 15.442339], [0.008677, 7.211, 16.663301], [5.882374, 8.947832, 17.280542], [5.866441, 6.284351, 18.234687], [0.010992, 8.087123, 19.153262], [3.919395, 5.451812, 19.993543], [-0.023353, 6.107657, 0.867077], [1.933485, 7.905773, 1.789971], [1.934866, 5.245704, 2.742561], [-0.023914, 6.961828, 3.355977], [-0.015399, 4.341944, 4.572375], [-0.004139, 7.141186, 14.208268], [1.952533, 8.855669, 13.625914], [5.859068, 6.189945, 12.64422], [-0.004366, 7.98522, 11.72149], [-0.00475, 5.354612, 10.904749], [5.856924, 7.104818, 10.008856], [-0.006787, 8.855253, 9.111283], [-0.007272, 6.224679, 8.295696], [1.94588, 8.020371, 7.373298], [5.853055, 5.354016, 6.387896], [-0.009176, 7.071706, 5.808986]]}, "relaxed_by_dft_angstrom": {"symbols": ["Pd", "Pd", "Pd", "Pt", "Pd", "Pd", "Pd", "Pd", "Pd", "Pd", "Pd", "Pd", "Pd", "Pd", "Pd", "Pd", "Pd", "Pd", "Pd", "Pd", "Pd", "Pd", "Pd", "Pd", "Pd", "Pd", "Pd", "Pd", "Pd", "Pd", "Pd", "Pd", "Pd", "Pd", "Pd", "Pd", "Pd", "Pd", "Pd", "Pd", "Pd", "Pd", "Pd", "Pd", "Pd", "Pd", "Pd", "Pd", "Pd", "Pd", "Pd", "Pd", "Pd", "Pd", "Pd", "Pd", "Pd", "Pd", "Pd", "Pd", "Pd", "Pd", "Pd", "Pd", "Pd", "Pd", "Pd", "Pd", "Pd", "Pd", "Pd", "Pd", "Pd", "Pd", "Pd", "Pd", "Pd", "Pd", "Pd", "Pd", "Pd", "Pd", "Pd", "Pd", "Pd", "Pd", "Pd", "Pd"], "cell": [[7.8162, 0.0, 0.0], [0.0, 8.738777, 0.0], [-1.921483, 1.092347, 19.982565]], "positions": [[0.002799, 1.118372, 15.451251], [1.956173, 2.857147, 16.663035], [0.007842, 4.577651, 17.280965], [0.008893, 1.917777, 18.237122], [1.962835, 3.717291, 19.150904], [5.878233, 1.091711, 19.997284], [1.932652, 1.739769, 0.868087], [3.888417, 3.540651, 1.783192], [3.889647, 0.873681, 2.749784], [1.934043, 2.593197, 3.350916], [1.94022, 8.712184, 4.57257], [1.953021, 2.769641, 14.202121], [3.905678, 4.485356, 13.635488], [-0.003886, 1.813021, 12.646274], [1.948915, 3.607987, 11.717173], [1.948386, 0.976493, 10.907667], [-0.006064, 2.735196, 10.008629], [1.947631, 4.49479, 9.108546], [1.946977, 1.863415, 8.298344], [3.899897, 3.657239, 7.373759], [-0.009686, 0.987507, 6.377936], [1.945639, 2.703359, 5.811086], [1.957013, 5.487254, 15.443258], [3.916734, 7.241854, 16.662601], [1.955473, 8.945057, 17.274701], [1.967935, 6.283914, 18.234765], [3.918251, 8.084846, 19.153034], [0.010574, 5.469782, 20.00326], [3.889741, 6.108163, 0.866585], [5.841729, 7.913188, 1.774576], [5.843056, 5.243353, 2.746089], [3.892057, 6.961012, 3.354263], [3.894305, 4.341939, 4.572293], [3.90464, 7.135991, 14.20522], [5.8591, 8.853767, 13.638214], [1.950664, 6.1839, 12.642192], [3.903246, 7.977539, 11.718413], [3.902864, 5.346042, 10.90682], [1.948454, 7.105332, 10.007729], [3.901707, 8.864589, 9.108553], [3.901246, 6.232963, 8.29773], [5.854446, 8.026908, 7.373558], [1.945149, 5.356418, 6.378652], [3.898799, 7.073775, 5.812313], [3.910229, 1.121099, 15.444513], [5.877048, 2.857661, 16.663159], [3.915629, 4.578607, 17.258095], [3.917135, 1.913747, 18.235022], [5.873428, 3.717272, 19.151055], [1.959005, 1.091732, 19.997003], [5.840642, 1.738631, 0.866663], [-0.021073, 3.540683, 1.783229], [-0.019691, 0.873696, 2.749849], [5.842203, 2.590791, 3.353621], [5.848264, 8.710332, 4.572399], [5.856912, 2.769172, 14.202459], [-0.002768, 4.48424, 13.632083], [3.904345, 1.813274, 12.641918], [5.857606, 3.608188, 11.717288], [5.857299, 0.976317, 10.907881], [3.902486, 2.735459, 10.008126], [5.855702, 4.49479, 9.108144], [5.855544, 1.863461, 8.297814], [-0.007466, 3.657479, 7.373712], [3.899756, 0.987723, 6.378464], [5.853754, 2.705259, 5.811929], [5.863911, 5.48789, 15.443302], [0.008599, 7.214189, 16.662313], [5.876163, 8.945246, 17.274693], [5.866302, 6.283742, 18.234735], [0.009858, 8.086614, 19.151001], [3.918684, 5.451132, 19.995386], [-0.024578, 6.10806, 0.866669], [1.93373, 7.906109, 1.789874], [1.934968, 5.244713, 2.74834], [-0.023889, 6.961179, 3.354156], [-0.013803, 4.342088, 4.572227], [-0.002952, 7.137452, 14.202704], [1.95186, 8.854056, 13.637898], [5.857847, 6.184263, 12.642241], [-0.004885, 7.977552, 11.717827], [-0.005275, 5.346619, 10.906094], [5.856011, 7.105243, 10.007542], [-0.00649, 8.864429, 9.108571], [-0.00678, 6.233058, 8.297798], [1.946072, 8.027742, 7.373659], [5.853056, 5.357546, 6.378898], [-0.007522, 7.073265, 5.812172]]}}, {"cell": "Σ5(210) tilt boundary with one Pt", "site": "in place of one Pd, 0.1 Å from site 5, 11 neighbours at 2.67–2.83 Å and the next at 3.70", "energy_from_the_grain_eV": 0.015, "k_mesh": [4, 4, 2], "energy_eV": -620287.2168481401, "stress_GPa": [[2.4388, -0.0078, 0.0564], [-0.0078, 2.146, -0.0672], [0.0564, -0.0672, -0.3645]], "total_site_moment_bohr_magnetons": 0.0, "start_made_by": "relaxation in the learned potential PET-OMat", "start_angstrom": {"symbols": ["Pd", "Pd", "Pd", "Pd", "Pd", "Pd", "Pd", "Pd", "Pd", "Pd", "Pd", "Pd", "Pd", "Pd", "Pd", "Pd", "Pd", "Pd", "Pd", "Pd", "Pd", "Pd", "Pd", "Pd", "Pd", "Pd", "Pd", "Pd", "Pd", "Pd", "Pd", "Pd", "Pd", "Pd", "Pd", "Pd", "Pd", "Pd", "Pd", "Pd", "Pd", "Pd", "Pd", "Pd", "Pd", "Pd", "Pd", "Pd", "Pd", "Pd", "Pd", "Pd", "Pd", "Pd", "Pd", "Pd", "Pd", "Pd", "Pd", "Pd", "Pd", "Pd", "Pd", "Pd", "Pd", "Pd", "Pd", "Pd", "Pt", "Pd", "Pd", "Pd", "Pd", "Pd", "Pd", "Pd", "Pd", "Pd", "Pd", "Pd", "Pd", "Pd", "Pd", "Pd", "Pd", "Pd", "Pd", "Pd"], "cell": [[7.8162, 0.0, 0.0], [0.0, 8.738777, 0.0], [-1.921483, 1.092347, 19.982565]], "positions": [[-0.035194, 1.128114, 15.456194], [1.962234, 2.953371, 16.651151], [0.008364, 4.674443, 17.274716], [0.012219, 2.007968, 18.230658], [1.964971, 3.808051, 19.141157], [5.873271, 1.185052, 20.011853], [1.937209, 1.828952, 0.860827], [3.888049, 3.627769, 1.778832], [3.888712, 0.958401, 2.749272], [1.934229, 2.674272, 3.350187], [1.939228, 8.722619, 4.575068], [1.950798, 2.67523, 14.213059], [3.895979, 4.405693, 13.636905], [-0.002573, 1.740242, 12.644642], [1.950133, 3.537587, 11.725901], [1.9494, 0.906568, 10.910471], [-0.003362, 2.658789, 10.008784], [1.947791, 4.411033, 9.114041], [1.947092, 1.782786, 8.295285], [3.899346, 3.578849, 7.370892], [-0.009822, 0.91541, 6.40157], [1.94404, 2.632733, 5.805469], [1.95577, 5.524452, 15.4534], [3.946856, 7.332198, 16.648728], [1.961529, 9.038755, 17.264926], [1.963059, 6.384329, 18.213655], [3.9186, 8.176876, 19.147312], [0.013555, 5.548346, 19.996865], [3.887068, 6.19647, 0.850746], [5.838175, 7.994496, 1.781124], [5.843093, 5.326683, 2.746593], [3.88805, 7.040062, 3.347676], [3.893029, 4.351081, 4.575351], [3.906431, 7.054876, 14.202776], [5.860079, 8.776796, 13.631865], [1.950981, 6.114689, 12.638906], [3.904562, 7.909164, 11.720787], [3.902146, 5.277491, 10.904886], [1.948651, 7.02955, 10.006417], [3.901464, 8.780688, 9.113629], [3.900938, 6.153049, 8.293118], [5.853522, 7.94873, 7.370361], [1.944411, 5.28507, 6.399195], [3.898993, 7.002764, 5.803368], [3.94714, 1.129138, 15.45636], [5.870658, 2.942486, 16.653626], [3.91516, 4.674741, 17.273889], [3.913626, 2.008159, 18.230199], [5.872269, 3.813385, 19.146929], [1.965332, 1.179848, 19.998205], [5.837103, 1.828541, 0.861216], [-0.020539, 3.62443, 1.778606], [-0.019387, 0.957959, 2.740817], [5.842265, 2.674241, 3.350675], [5.847379, 8.721846, 4.575277], [5.859596, 2.703683, 14.198398], [0.007812, 4.405412, 13.636137], [3.903931, 1.740422, 12.645297], [5.857819, 3.538844, 11.716826], [5.857339, 0.908999, 10.90626], [3.900597, 2.658687, 10.008926], [5.855774, 4.411169, 9.112824], [5.854956, 1.783749, 8.295722], [-0.00814, 3.579045, 7.371218], [3.898008, 0.915476, 6.400747], [5.852755, 2.632158, 5.805939], [5.864647, 5.481185, 15.43912], [-0.021642, 7.331524, 16.64862], [5.870036, 9.053081, 17.325815], [5.871061, 6.378403, 18.235398], [0.010596, 8.176759, 19.14712], [3.916975, 5.548617, 19.996785], [-0.020697, 6.193807, 0.865766], [1.937401, 7.99495, 1.780804], [1.934571, 5.326682, 2.746272], [-0.01958, 7.045167, 3.34955], [-0.014889, 4.351379, 4.575663], [-0.004196, 7.054225, 14.202202], [1.951528, 8.77367, 13.650749], [5.858511, 6.106959, 12.639319], [-0.004658, 7.908837, 11.720569], [-0.003432, 5.27709, 10.905496], [5.85679, 7.028732, 10.006993], [-0.006149, 8.780635, 9.113644], [-0.007024, 6.15292, 8.293647], [1.945807, 7.948339, 7.369547], [5.852113, 5.284371, 6.39921], [-0.01001, 7.00253, 5.804459]]}, "relaxed_by_dft_angstrom": {"symbols": ["Pd", "Pd", "Pd", "Pd", "Pd", "Pd", "Pd", "Pd", "Pd", "Pd", "Pd", "Pd", "Pd", "Pd", "Pd", "Pd", "Pd", "Pd", "Pd", "Pd", "Pd", "Pd", "Pd", "Pd", "Pd", "Pd", "Pd", "Pd", "Pd", "Pd", "Pd", "Pd", "Pd", "Pd", "Pd", "Pd", "Pd", "Pd", "Pd", "Pd", "Pd", "Pd", "Pd", "Pd", "Pd", "Pd", "Pd", "Pd", "Pd", "Pd", "Pd", "Pd", "Pd", "Pd", "Pd", "Pd", "Pd", "Pd", "Pd", "Pd", "Pd", "Pd", "Pd", "Pd", "Pd", "Pd", "Pd", "Pd", "Pt", "Pd", "Pd", "Pd", "Pd", "Pd", "Pd", "Pd", "Pd", "Pd", "Pd", "Pd", "Pd", "Pd", "Pd", "Pd", "Pd", "Pd", "Pd", "Pd"], "cell": [[7.8162, 0.0, 0.0], [0.0, 8.738777, 0.0], [-1.921483, 1.092347, 19.982565]], "positions": [[-0.029785, 1.125257, 15.453448], [1.962891, 2.961586, 16.651524], [0.007434, 4.675818, 17.273768], [0.012859, 2.010025, 18.230053], [1.964029, 3.807743, 19.141647], [5.872748, 1.1863, 20.009998], [1.936509, 1.831555, 0.862071], [3.887759, 3.632099, 1.779199], [3.888941, 0.961154, 2.760059], [1.934428, 2.676077, 3.348928], [1.939137, 8.718829, 4.575003], [1.950899, 2.667633, 14.210053], [3.894391, 4.4024, 13.651767], [-0.00242, 1.733704, 12.640335], [1.949261, 3.528876, 11.724038], [1.948864, 0.897186, 10.910474], [-0.003482, 2.658883, 10.007066], [1.947701, 4.418936, 9.111198], [1.947444, 1.78933, 8.29634], [3.899977, 3.584031, 7.370848], [-0.009013, 0.915749, 6.389963], [1.945352, 2.63153, 5.809152], [1.955827, 5.53095, 15.457025], [3.942237, 7.331787, 16.650656], [1.961465, 9.041661, 17.261723], [1.963111, 6.385029, 18.218329], [3.918688, 8.17827, 19.147588], [0.01361, 5.550506, 19.999188], [3.886627, 6.199428, 0.85313], [5.838365, 7.998788, 1.780711], [5.843695, 5.329221, 2.756634], [3.888079, 7.042559, 3.346418], [3.894155, 4.348735, 4.575001], [3.909486, 7.052513, 14.200543], [5.859354, 8.774231, 13.627807], [1.950356, 6.107409, 12.638775], [3.903308, 7.899447, 11.715164], [3.900733, 5.266935, 10.908624], [1.948436, 7.029038, 10.005818], [3.900923, 8.788711, 9.108778], [3.900929, 6.158992, 8.295851], [5.854007, 7.953662, 7.370163], [1.945378, 5.285209, 6.389078], [3.900288, 7.001088, 5.807485], [3.941915, 1.125944, 15.453995], [5.870436, 2.945565, 16.654174], [3.915576, 4.67611, 17.273698], [3.913207, 2.009877, 18.230497], [5.872062, 3.816242, 19.147867], [1.96454, 1.18205, 19.999897], [5.836663, 1.831569, 0.862134], [-0.020389, 3.628092, 1.778957], [-0.019263, 0.960591, 2.748669], [5.842063, 2.67606, 3.34912], [5.848992, 8.719121, 4.575254], [5.859481, 2.695895, 14.195521], [0.008484, 4.40254, 13.651784], [3.903086, 1.733876, 12.640522], [5.857194, 3.530439, 11.713491], [5.856864, 0.900222, 10.90428], [3.89987, 2.659038, 10.007015], [5.855642, 4.418981, 9.110256], [5.855042, 1.790159, 8.296279], [-0.007299, 3.584341, 7.371448], [3.899181, 0.916258, 6.387615], [5.854627, 2.632156, 5.809482], [5.864431, 5.478249, 15.440874], [-0.016775, 7.331479, 16.650817], [5.869912, 9.052679, 17.315506], [5.87105, 6.377515, 18.234261], [0.009399, 8.178335, 19.14763], [3.915467, 5.55047, 19.999395], [-0.021564, 6.195876, 0.867272], [1.93714, 7.998802, 1.780627], [1.933994, 5.329155, 2.756508], [-0.019788, 7.04745, 3.349413], [-0.014161, 4.347919, 4.576165], [-0.007008, 7.052936, 14.200373], [1.951646, 8.769309, 13.657624], [5.858497, 6.098048, 12.63654], [-0.004924, 7.89933, 11.714994], [-0.003098, 5.266749, 10.90873], [5.856062, 7.027805, 10.00544], [-0.005661, 8.78848, 9.10901], [-0.006517, 6.159151, 8.296584], [1.946764, 7.953387, 7.369156], [5.852873, 5.285184, 6.389762], [-0.008408, 7.000522, 5.809403]]}}, {"cell": "Σ5(210) tilt boundary with one Pt", "site": "interstitial, 11 neighbours at 2.48–3.25 Å and the next at 3.79", "energy_from_the_grain_eV": 0.2, "k_mesh": [4, 4, 2], "energy_eV": -627272.6572782263, "stress_GPa": [[0.2111, -0.0071, 0.0643], [-0.0071, 0.2955, -0.0369], [0.0643, -0.0369, -2.6585]], "total_site_moment_bohr_magnetons": 0.0, "start_made_by": "relaxation in the learned potential PET-OMat", "start_angstrom": {"symbols": ["Pd", "Pd", "Pd", "Pd", "Pd", "Pd", "Pd", "Pd", "Pd", "Pd", "Pd", "Pd", "Pd", "Pd", "Pd", "Pd", "Pd", "Pd", "Pd", "Pd", "Pd", "Pd", "Pd", "Pd", "Pd", "Pd", "Pd", "Pd", "Pd", "Pd", "Pd", "Pd", "Pd", "Pd", "Pd", "Pd", "Pd", "Pd", "Pd", "Pd", "Pd", "Pd", "Pd", "Pd", "Pd", "Pd", "Pd", "Pd", "Pd", "Pd", "Pd", "Pd", "Pd", "Pd", "Pd", "Pd", "Pd", "Pd", "Pd", "Pd", "Pd", "Pd", "Pd", "Pd", "Pd", "Pd", "Pd", "Pd", "Pd", "Pd", "Pd", "Pd", "Pd", "Pd", "Pd", "Pd", "Pd", "Pd", "Pd", "Pd", "Pd", "Pd", "Pd", "Pd", "Pd", "Pd", "Pd", "Pd", "Pt"], "cell": [[7.8162, 0.0, 0.0], [0.0, 8.738777, 0.0], [-1.921483, 1.092347, 19.982565]], "positions": [[0.018495, 1.082795, 15.440604], [1.963184, 2.790742, 16.668126], [0.004892, 4.483802, 17.308372], [0.049135, 1.884038, 18.312381], [1.965095, 3.644211, 19.18814], [5.875305, 1.062722, 20.152522], [1.940194, 1.693249, 0.919314], [3.888115, 3.481997, 1.803059], [3.889387, 0.834749, 2.803934], [1.938338, 2.559288, 3.376953], [1.945405, 8.714511, 4.593489], [1.953609, 2.789408, 14.200403], [3.911225, 4.487276, 13.578492], [0.032321, 1.889773, 12.567517], [1.952528, 3.64844, 11.682053], [1.951858, 1.039255, 10.821069], [-0.001631, 2.80262, 9.953149], [1.949626, 4.548434, 9.083151], [1.948791, 1.92785, 8.252379], [3.902382, 3.737081, 7.348286], [-0.01151, 1.074427, 6.339783], [1.945284, 2.796822, 5.805255], [1.958325, 5.355395, 15.439071], [3.77316, 7.113973, 16.722972], [1.962596, 8.930459, 17.351728], [1.962605, 6.178214, 18.31742], [3.872747, 8.020175, 19.235286], [-0.004643, 5.386607, 20.025414], [3.889213, 6.035544, 0.924321], [5.831949, 7.864084, 1.849185], [5.847658, 5.195413, 2.750826], [3.889609, 6.906337, 3.393854], [3.891223, 4.355766, 4.56793], [3.780193, 7.121349, 14.164502], [5.860928, 8.955888, 13.221864], [1.954179, 6.189005, 12.574012], [3.865762, 8.018181, 11.649394], [3.922584, 5.388501, 10.879593], [1.950366, 7.145452, 9.960038], [3.899425, 8.919558, 9.054735], [3.911031, 6.285951, 8.290562], [5.859652, 8.091517, 7.367158], [1.946816, 5.442845, 6.367441], [3.900068, 7.15563, 5.828074], [3.898452, 1.084168, 15.438442], [5.871685, 2.72257, 16.685186], [3.920721, 4.482526, 17.308902], [3.879807, 1.882217, 18.310367], [5.873904, 3.643516, 19.171753], [1.966192, 1.038873, 20.0907], [5.836554, 1.692315, 0.915273], [-0.018939, 3.482564, 1.805973], [-0.016935, 0.836448, 2.820297], [5.839951, 2.554762, 3.369053], [5.845268, 8.711499, 4.594151], [5.862575, 2.730447, 14.195722], [-0.001415, 4.486469, 13.575993], [3.873633, 1.89066, 12.567352], [5.860566, 3.647559, 11.70455], [5.85921, 1.060315, 10.770003], [3.903781, 2.802406, 9.9524], [5.859246, 4.5447, 9.084405], [5.858304, 1.929212, 8.234054], [-0.006559, 3.736486, 7.347921], [3.904038, 1.077196, 6.346482], [5.854624, 2.808495, 5.791986], [5.86851, 5.226431, 15.441606], [0.14799, 7.118026, 16.722916], [5.874057, 8.956586, 17.69311], [5.871174, 6.222213, 18.230004], [0.05886, 8.020003, 19.236933], [3.93632, 5.386577, 20.025656], [-0.020614, 6.05548, 0.878737], [1.946031, 7.863443, 1.849703], [1.932368, 5.197157, 2.747117], [-0.0192, 6.909171, 3.368279], [-0.009059, 4.358649, 4.568285], [0.12998, 7.118339, 14.164177], [1.95408, 8.928386, 13.535261], [5.861729, 6.22613, 12.654007], [0.039379, 8.018269, 11.65094], [-0.018032, 5.389265, 10.878034], [5.860438, 7.159152, 10.000443], [0.000773, 8.920623, 9.056104], [-0.011468, 6.287441, 8.283761], [1.944126, 8.096419, 7.356375], [5.85406, 5.444584, 6.363489], [-0.008242, 7.150621, 5.809137], [5.865474, 7.894946, 15.459323]]}, "relaxed_by_dft_angstrom": {"symbols": ["Pd", "Pd", "Pd", "Pd", "Pd", "Pd", "Pd", "Pd", "Pd", "Pd", "Pd", "Pd", "Pd", "Pd", "Pd", "Pd", "Pd", "Pd", "Pd", "Pd", "Pd", "Pd", "Pd", "Pd", "Pd", "Pd", "Pd", "Pd", "Pd", "Pd", "Pd", "Pd", "Pd", "Pd", "Pd", "Pd", "Pd", "Pd", "Pd", "Pd", "Pd", "Pd", "Pd", "Pd", "Pd", "Pd", "Pd", "Pd", "Pd", "Pd", "Pd", "Pd", "Pd", "Pd", "Pd", "Pd", "Pd", "Pd", "Pd", "Pd", "Pd", "Pd", "Pd", "Pd", "Pd", "Pd", "Pd", "Pd", "Pd", "Pd", "Pd", "Pd", "Pd", "Pd", "Pd", "Pd", "Pd", "Pd", "Pd", "Pd", "Pd", "Pd", "Pd", "Pd", "Pd", "Pd", "Pd", "Pd", "Pt"], "cell": [[7.8162, 0.0, 0.0], [0.0, 8.738777, 0.0], [-1.921483, 1.092347, 19.982565]], "positions": [[0.009235, 1.099163, 15.437848], [1.963408, 2.795278, 16.666353], [0.007226, 4.483459, 17.30471], [0.051218, 1.882469, 18.313608], [1.964737, 3.643322, 19.186413], [5.874983, 1.062619, 20.156772], [1.942562, 1.689837, 0.919537], [3.887645, 3.478372, 1.803823], [3.890618, 0.834115, 2.824129], [1.935345, 2.557968, 3.374895], [1.945248, 8.709967, 4.593229], [1.953794, 2.79306, 14.198418], [3.908208, 4.485441, 13.585138], [0.0349, 1.88406, 12.567503], [1.951725, 3.644189, 11.679208], [1.951139, 1.032338, 10.817197], [7e-06, 2.800772, 9.95534], [1.949087, 4.555617, 9.079992], [1.948869, 1.936443, 8.252424], [3.905169, 3.740926, 7.351761], [-0.007869, 1.070614, 6.330362], [1.946413, 2.796907, 5.808711], [1.958319, 5.358901, 15.437661], [3.76168, 7.119467, 16.721783], [1.962839, 8.939675, 17.341812], [1.962009, 6.172754, 18.320556], [3.869001, 8.022149, 19.235969], [-0.004864, 5.385238, 20.0243], [3.887979, 6.032544, 0.922796], [5.832178, 7.862737, 1.851041], [5.847359, 5.192282, 2.753024], [3.88985, 6.901126, 3.392182], [3.894744, 4.351897, 4.5646], [3.774267, 7.126422, 14.160815], [5.859938, 8.961119, 13.221224], [1.954391, 6.181114, 12.570523], [3.862611, 8.016423, 11.644528], [3.923287, 5.381591, 10.882886], [1.949642, 7.143421, 9.962773], [3.899849, 8.926905, 9.050515], [3.911072, 6.293053, 8.294176], [5.859984, 8.096166, 7.370333], [1.947911, 5.438899, 6.35666], [3.902623, 7.153928, 5.830574], [3.907427, 1.098364, 15.43621], [5.871146, 2.729211, 16.685638], [3.917591, 4.482666, 17.307005], [3.877199, 1.881039, 18.312386], [5.873331, 3.642897, 19.169577], [1.965698, 1.039623, 20.098907], [5.833418, 1.689449, 0.9163], [-0.017772, 3.481392, 1.800323], [-0.016455, 0.833856, 2.830398], [5.844217, 2.556453, 3.366536], [5.847301, 8.710135, 4.595245], [5.861694, 2.736789, 14.188622], [0.000698, 4.484407, 13.584547], [3.87037, 1.88518, 12.566247], [5.860615, 3.642044, 11.703109], [5.85875, 1.055291, 10.770327], [3.900978, 2.801057, 9.954737], [5.859238, 4.551924, 9.085718], [5.857949, 1.936768, 8.241091], [-0.008787, 3.741257, 7.350924], [3.901468, 1.073507, 6.334839], [5.856216, 2.797363, 5.79722], [5.866205, 5.213043, 15.441772], [0.160541, 7.123067, 16.720439], [5.872968, 8.967881, 17.694689], [5.87179, 6.227465, 18.219809], [0.061663, 8.022189, 19.236466], [3.935399, 5.385282, 20.0242], [-0.020731, 6.054449, 0.875173], [1.946317, 7.861925, 1.851519], [1.933657, 5.193085, 2.752971], [-0.018825, 6.90335, 3.365417], [-0.010741, 4.355108, 4.56478], [0.137046, 7.123342, 14.159881], [1.954099, 8.934213, 13.54772], [5.861678, 6.22612, 12.66032], [0.040987, 8.016779, 11.646424], [-0.019325, 5.382374, 10.882262], [5.860099, 7.159415, 10.00366], [-0.00039, 8.927633, 9.052402], [-0.01139, 6.294649, 8.286929], [1.944374, 8.097413, 7.359624], [5.854353, 5.437821, 6.353454], [-0.007852, 7.149166, 5.811758], [5.866323, 7.881456, 15.462493]]}}, {"cell": "clean Σ9(221) tilt boundary", "k_mesh": [4, 4, 2], "energy_eV": -670623.1949823946, "stress_GPa": [[1.4037, -0.0, 0.0], [-0.0, 0.1951, 0.0384], [0.0, 0.0384, -0.5038]], "total_site_moment_bohr_magnetons": 0.0, "start_made_by": "relaxation in the learned potential PET-OMat", "start_angstrom": {"symbols": ["Pd", "Pd", "Pd", "Pd", "Pd", "Pd", "Pd", "Pd", "Pd", "Pd", "Pd", "Pd", "Pd", "Pd", "Pd", "Pd", "Pd", "Pd", "Pd", "Pd", "Pd", "Pd", "Pd", "Pd", "Pd", "Pd", "Pd", "Pd", "Pd", "Pd", "Pd", "Pd", "Pd", "Pd", "Pd", "Pd", "Pd", "Pd", "Pd", "Pd", "Pd", "Pd", "Pd", "Pd", "Pd", "Pd", "Pd", "Pd", "Pd", "Pd", "Pd", "Pd", "Pd", "Pd", "Pd", "Pd", "Pd", "Pd", "Pd", "Pd", "Pd", "Pd", "Pd", "Pd", "Pd", "Pd", "Pd", "Pd", "Pd", "Pd", "Pd", "Pd", "Pd", "Pd", "Pd", "Pd", "Pd", "Pd", "Pd", "Pd", "Pd", "Pd", "Pd", "Pd", "Pd", "Pd", "Pd", "Pd", "Pd", "Pd", "Pd", "Pd", "Pd", "Pd", "Pd", "Pd"], "cell": [[8.290332, -0.0, -0.0], [0.0, 8.290332, -0.0], [-0.0, -0.829033, 21.45435]], "positions": [[0.69527, 4.89909, 16.166344], [2.076992, 0.810396, 17.327598], [0.69527, 3.049759, 17.936848], [2.076992, 5.432188, 18.452861], [0.69527, -0.615009, 19.150473], [2.076992, 1.679706, 19.903802], [0.69527, 4.024888, 20.475578], [2.076992, 6.334565, 21.094363], [0.69527, 1.134048, 0.386601], [2.076992, 3.443725, 1.005386], [0.69527, 5.788907, 1.577162], [2.076992, 8.083622, 2.330491], [0.69527, 2.036425, 3.028103], [2.076992, 4.418855, 3.544117], [0.69527, 6.658217, 4.153366], [2.076992, 2.569524, 5.31462], [2.076992, 7.167087, 15.620691], [0.69527, 1.235042, 15.027738], [2.076992, 3.478372, 14.340976], [0.69527, 5.801239, 13.632337], [2.076992, -0.168265, 13.031997], [0.69527, 2.124905, 12.386437], [2.076992, 4.421318, 11.703993], [0.69527, 6.730437, 11.05559], [2.076992, 0.738176, 10.425375], [0.69527, 3.047296, 9.776971], [2.076992, 5.343708, 9.094527], [0.69527, 7.636878, 8.448967], [2.076992, 1.667375, 7.848627], [0.69527, 3.990242, 7.139988], [2.076992, 6.233572, 6.453226], [0.69527, 0.301526, 5.860273], [3.458714, 4.89909, 16.166344], [4.840436, 0.810396, 17.327598], [3.458714, 3.049759, 17.936848], [4.840436, 5.432188, 18.452861], [3.458714, -0.615009, 19.150473], [4.840436, 1.679706, 19.903802], [3.458714, 4.024888, 20.475578], [4.840436, 6.334565, 21.094363], [3.458714, 1.134048, 0.386601], [4.840436, 3.443725, 1.005386], [3.458714, 5.788907, 1.577162], [4.840436, 8.083622, 2.330491], [3.458714, 2.036425, 3.028103], [4.840436, 4.418855, 3.544117], [3.458714, 6.658217, 4.153366], [4.840436, 2.569524, 5.31462], [4.840436, 7.167087, 15.620691], [3.458714, 1.235042, 15.027738], [4.840436, 3.478372, 14.340976], [3.458714, 5.801239, 13.632337], [4.840436, -0.168265, 13.031997], [3.458714, 2.124905, 12.386437], [4.840436, 4.421318, 11.703993], [3.458714, 6.730437, 11.05559], [4.840436, 0.738176, 10.425375], [3.458714, 3.047296, 9.776971], [4.840436, 5.343708, 9.094527], [3.458714, 7.636878, 8.448967], [4.840436, 1.667375, 7.848627], [3.458714, 3.990242, 7.139988], [4.840436, 6.233572, 6.453226], [3.458714, 0.301526, 5.860273], [6.222158, 4.89909, 16.166344], [7.60388, 0.810396, 17.327598], [6.222158, 3.049759, 17.936848], [7.60388, 5.432188, 18.452861], [6.222158, -0.615009, 19.150473], [7.60388, 1.679706, 19.903802], [6.222158, 4.024888, 20.475578], [7.60388, 6.334565, 21.094363], [6.222158, 1.134048, 0.386601], [7.60388, 3.443725, 1.005386], [6.222158, 5.788907, 1.577162], [7.60388, 8.083622, 2.330491], [6.222158, 2.036425, 3.028103], [7.60388, 4.418855, 3.544117], [6.222158, 6.658217, 4.153366], [7.60388, 2.569524, 5.31462], [7.60388, 7.167087, 15.620691], [6.222158, 1.235042, 15.027738], [7.60388, 3.478372, 14.340976], [6.222158, 5.801239, 13.632337], [7.60388, -0.168265, 13.031997], [6.222158, 2.124905, 12.386437], [7.60388, 4.421318, 11.703993], [6.222158, 6.730437, 11.05559], [7.60388, 0.738176, 10.425375], [6.222158, 3.047296, 9.776971], [7.60388, 5.343708, 9.094527], [6.222158, 7.636878, 8.448967], [7.60388, 1.667375, 7.848627], [6.222158, 3.990242, 7.139988], [7.60388, 6.233572, 6.453226], [6.222158, 0.301526, 5.860273]]}, "relaxed_by_dft_angstrom": {"symbols": ["Pd", "Pd", "Pd", "Pd", "Pd", "Pd", "Pd", "Pd", "Pd", "Pd", "Pd", "Pd", "Pd", "Pd", "Pd", "Pd", "Pd", "Pd", "Pd", "Pd", "Pd", "Pd", "Pd", "Pd", "Pd", "Pd", "Pd", "Pd", "Pd", "Pd", "Pd", "Pd", "Pd", "Pd", "Pd", "Pd", "Pd", "Pd", "Pd", "Pd", "Pd", "Pd", "Pd", "Pd", "Pd", "Pd", "Pd", "Pd", "Pd", "Pd", "Pd", "Pd", "Pd", "Pd", "Pd", "Pd", "Pd", "Pd", "Pd", "Pd", "Pd", "Pd", "Pd", "Pd", "Pd", "Pd", "Pd", "Pd", "Pd", "Pd", "Pd", "Pd", "Pd", "Pd", "Pd", "Pd", "Pd", "Pd", "Pd", "Pd", "Pd", "Pd", "Pd", "Pd", "Pd", "Pd", "Pd", "Pd", "Pd", "Pd", "Pd", "Pd", "Pd", "Pd", "Pd", "Pd"], "cell": [[8.290332, 0.0, 0.0], [0.0, 8.290332, 0.0], [0.0, -0.829033, 21.45435]], "positions": [[0.69527, 4.89909, 16.166344], [2.076992, 0.810396, 17.327598], [0.69527, 3.049759, 17.936848], [2.076992, 5.432188, 18.452861], [0.69527, -0.615009, 19.150473], [2.076992, 1.679706, 19.903802], [0.69527, 4.024888, 20.475578], [2.076992, 6.334565, 21.094363], [0.69527, 1.134048, 0.386601], [2.076992, 3.443725, 1.005386], [0.69527, 5.788907, 1.577162], [2.076992, 8.083622, 2.330491], [0.69527, 2.036425, 3.028103], [2.076992, 4.418855, 3.544117], [0.69527, 6.658217, 4.153366], [2.076992, 2.569524, 5.31462], [2.076992, 7.167087, 15.620691], [0.69527, 1.235042, 15.027738], [2.076992, 3.478372, 14.340976], [0.69527, 5.801239, 13.632337], [2.076992, -0.168265, 13.031997], [0.69527, 2.124905, 12.386437], [2.076992, 4.421318, 11.703993], [0.69527, 6.730437, 11.05559], [2.076992, 0.738176, 10.425375], [0.69527, 3.047296, 9.776971], [2.076992, 5.343708, 9.094527], [0.69527, 7.636878, 8.448967], [2.076992, 1.667375, 7.848627], [0.69527, 3.990242, 7.139988], [2.076992, 6.233572, 6.453226], [0.69527, 0.301526, 5.860273], [3.458714, 4.89909, 16.166344], [4.840436, 0.810396, 17.327598], [3.458714, 3.049759, 17.936848], [4.840436, 5.432188, 18.452861], [3.458714, -0.615009, 19.150473], [4.840436, 1.679706, 19.903802], [3.458714, 4.024888, 20.475578], [4.840436, 6.334565, 21.094363], [3.458714, 1.134048, 0.386601], [4.840436, 3.443725, 1.005386], [3.458714, 5.788907, 1.577162], [4.840436, 8.083622, 2.330491], [3.458714, 2.036425, 3.028103], [4.840436, 4.418855, 3.544117], [3.458714, 6.658217, 4.153366], [4.840436, 2.569524, 5.31462], [4.840436, 7.167087, 15.620691], [3.458714, 1.235042, 15.027738], [4.840436, 3.478372, 14.340976], [3.458714, 5.801239, 13.632337], [4.840436, -0.168265, 13.031997], [3.458714, 2.124905, 12.386437], [4.840436, 4.421318, 11.703993], [3.458714, 6.730437, 11.05559], [4.840436, 0.738176, 10.425375], [3.458714, 3.047296, 9.776971], [4.840436, 5.343708, 9.094527], [3.458714, 7.636878, 8.448967], [4.840436, 1.667375, 7.848627], [3.458714, 3.990242, 7.139988], [4.840436, 6.233572, 6.453226], [3.458714, 0.301526, 5.860273], [6.222158, 4.89909, 16.166344], [7.60388, 0.810396, 17.327598], [6.222158, 3.049759, 17.936848], [7.60388, 5.432188, 18.452861], [6.222158, -0.615009, 19.150473], [7.60388, 1.679706, 19.903802], [6.222158, 4.024888, 20.475578], [7.60388, 6.334565, 21.094363], [6.222158, 1.134048, 0.386601], [7.60388, 3.443725, 1.005386], [6.222158, 5.788907, 1.577162], [7.60388, 8.083622, 2.330491], [6.222158, 2.036425, 3.028103], [7.60388, 4.418855, 3.544117], [6.222158, 6.658217, 4.153366], [7.60388, 2.569524, 5.31462], [7.60388, 7.167087, 15.620691], [6.222158, 1.235042, 15.027738], [7.60388, 3.478372, 14.340976], [6.222158, 5.801239, 13.632337], [7.60388, -0.168265, 13.031997], [6.222158, 2.124905, 12.386437], [7.60388, 4.421318, 11.703993], [6.222158, 6.730437, 11.05559], [7.60388, 0.738176, 10.425375], [6.222158, 3.047296, 9.776971], [7.60388, 5.343708, 9.094527], [6.222158, 7.636878, 8.448967], [7.60388, 1.667375, 7.848627], [6.222158, 3.990242, 7.139988], [7.60388, 6.233572, 6.453226], [6.222158, 0.301526, 5.860273]]}}, {"cell": "Σ9(221) tilt boundary with one Pt", "site": "in place of one Pd, 0.0 Å from site 1, with like sites only 2.76 Å apart, 10 neighbours at 2.56–2.77 Å and the next at 3.79", "energy_from_the_grain_eV": -0.055, "k_mesh": [4, 4, 2], "energy_eV": -676174.4195023654, "stress_GPa": [[1.3636, -0.0, 0.0], [-0.0, 0.1426, -0.0101], [0.0, -0.0101, -0.5014]], "total_site_moment_bohr_magnetons": 0.0, "start_made_by": "relaxation in the learned potential PET-OMat", "start_angstrom": {"symbols": ["Pt", "Pd", "Pd", "Pd", "Pd", "Pd", "Pd", "Pd", "Pd", "Pd", "Pd", "Pd", "Pd", "Pd", "Pd", "Pd", "Pd", "Pd", "Pd", "Pd", "Pd", "Pd", "Pd", "Pd", "Pd", "Pd", "Pd", "Pd", "Pd", "Pd", "Pd", "Pd", "Pd", "Pd", "Pd", "Pd", "Pd", "Pd", "Pd", "Pd", "Pd", "Pd", "Pd", "Pd", "Pd", "Pd", "Pd", "Pd", "Pd", "Pd", "Pd", "Pd", "Pd", "Pd", "Pd", "Pd", "Pd", "Pd", "Pd", "Pd", "Pd", "Pd", "Pd", "Pd", "Pd", "Pd", "Pd", "Pd", "Pd", "Pd", "Pd", "Pd", "Pd", "Pd", "Pd", "Pd", "Pd", "Pd", "Pd", "Pd", "Pd", "Pd", "Pd", "Pd", "Pd", "Pd", "Pd", "Pd", "Pd", "Pd", "Pd", "Pd", "Pd", "Pd", "Pd", "Pd"], "cell": [[8.290332, 0.0, 0.0], [0.0, 8.290332, 0.0], [0.0, -0.829033, 21.45435]], "positions": [[0.696214, 4.916854, 16.16013], [2.07864, 0.821471, 17.3344], [0.696214, 3.065907, 17.921903], [2.071362, 5.45164, 18.438067], [0.696214, -0.597255, 19.161171], [2.074872, 1.693911, 19.908643], [0.696214, 4.035473, 20.474862], [2.07771, 6.342567, 21.094317], [0.696214, 1.142278, 0.392323], [2.078274, 3.45321, 1.008456], [0.696214, 5.797892, 1.579657], [2.077578, 8.090194, 2.335797], [0.696214, 2.04353, 3.031999], [2.077701, 4.424736, 3.546993], [0.696214, 6.663035, 4.158038], [2.077821, 2.575418, 5.319274], [2.082874, 7.164644, 15.637205], [0.696214, 1.221116, 15.029595], [2.072849, 3.472637, 14.357303], [0.696214, 5.799057, 13.639062], [2.079273, -0.171709, 13.036823], [0.696214, 2.120923, 12.390848], [2.078652, 4.418324, 11.710327], [0.696214, 6.727232, 11.066845], [2.078098, 0.737537, 10.430048], [0.696214, 3.04771, 9.782593], [2.077501, 5.345724, 9.100791], [0.696214, 7.638662, 8.453699], [2.077779, 1.669652, 7.852642], [0.696214, 3.994296, 7.145389], [2.077868, 6.238281, 6.458676], [0.696214, 0.306702, 5.862764], [3.461657, 4.886164, 16.169132], [4.84138, 0.814241, 17.332485], [3.464917, 3.054161, 17.95401], [4.84138, 5.446824, 18.453483], [3.459508, -0.60257, 19.15833], [4.84138, 1.688327, 19.915643], [3.458711, 4.040056, 20.477287], [4.84138, 6.345998, 21.100426], [3.459006, 1.141956, 0.394386], [4.84138, 3.453558, 1.011225], [3.459152, 5.797904, 1.580549], [4.84138, 8.090107, 2.338462], [3.459481, 2.042804, 3.033513], [4.84138, 4.424996, 3.54767], [3.459263, 6.662277, 4.158834], [4.84138, 2.575668, 5.319779], [4.84138, 7.160263, 15.630336], [3.458923, 1.222404, 15.032352], [4.84138, 3.470856, 14.341269], [3.46182, 5.799374, 13.635543], [4.84138, -0.16934, 13.036161], [3.455979, 2.126045, 12.396251], [4.84138, 4.419473, 11.707485], [3.46032, 6.730198, 11.060144], [4.84138, 0.739221, 10.431013], [3.459463, 3.047272, 9.781922], [4.84138, 5.344773, 9.099537], [3.459539, 7.63887, 8.453192], [4.84138, 1.669618, 7.853198], [3.459388, 3.993983, 7.145116], [4.84138, 6.238132, 6.458576], [3.459591, 0.306553, 5.863393], [6.221103, 4.886164, 16.169132], [7.60412, 0.821471, 17.3344], [6.217843, 3.054161, 17.95401], [7.611399, 5.45164, 18.438067], [6.223252, -0.60257, 19.15833], [7.607889, 1.693911, 19.908643], [6.22405, 4.040056, 20.477287], [7.60505, 6.342567, 21.094317], [6.223755, 1.141956, 0.394386], [7.604486, 3.45321, 1.008456], [6.223608, 5.797904, 1.580549], [7.605182, 8.090194, 2.335797], [6.22328, 2.042804, 3.033513], [7.60506, 4.424736, 3.546993], [6.223497, 6.662277, 4.158834], [7.60494, 2.575418, 5.319274], [7.599887, 7.164644, 15.637205], [6.223837, 1.222404, 15.032352], [7.609911, 3.472637, 14.357303], [6.22094, 5.799374, 13.635543], [7.603488, -0.171709, 13.036823], [6.226781, 2.126045, 12.396251], [7.604108, 4.418324, 11.710327], [6.22244, 6.730198, 11.060144], [7.604662, 0.737537, 10.430048], [6.223298, 3.047272, 9.781922], [7.605259, 5.345724, 9.100791], [6.223221, 7.63887, 8.453192], [7.604982, 1.669652, 7.852642], [6.223372, 3.993983, 7.145116], [7.604893, 6.238281, 6.458676], [6.223169, 0.306553, 5.863393]]}, "relaxed_by_dft_angstrom": {"symbols": ["Pt", "Pd", "Pd", "Pd", "Pd", "Pd", "Pd", "Pd", "Pd", "Pd", "Pd", "Pd", "Pd", "Pd", "Pd", "Pd", "Pd", "Pd", "Pd", "Pd", "Pd", "Pd", "Pd", "Pd", "Pd", "Pd", "Pd", "Pd", "Pd", "Pd", "Pd", "Pd", "Pd", "Pd", "Pd", "Pd", "Pd", "Pd", "Pd", "Pd", "Pd", "Pd", "Pd", "Pd", "Pd", "Pd", "Pd", "Pd", "Pd", "Pd", "Pd", "Pd", "Pd", "Pd", "Pd", "Pd", "Pd", "Pd", "Pd", "Pd", "Pd", "Pd", "Pd", "Pd", "Pd", "Pd", "Pd", "Pd", "Pd", "Pd", "Pd", "Pd", "Pd", "Pd", "Pd", "Pd", "Pd", "Pd", "Pd", "Pd", "Pd", "Pd", "Pd", "Pd", "Pd", "Pd", "Pd", "Pd", "Pd", "Pd", "Pd", "Pd", "Pd", "Pd", "Pd", "Pd"], "cell": [[8.290332, 0.0, 0.0], [0.0, 8.290332, 0.0], [0.0, -0.829033, 21.45435]], "positions": [[0.696214, 4.916854, 16.16013], [2.07864, 0.821471, 17.3344], [0.696214, 3.065907, 17.921903], [2.071362, 5.45164, 18.438067], [0.696214, -0.597255, 19.161171], [2.074872, 1.693911, 19.908643], [0.696214, 4.035473, 20.474862], [2.07771, 6.342567, 21.094317], [0.696214, 1.142278, 0.392323], [2.078274, 3.45321, 1.008456], [0.696214, 5.797892, 1.579657], [2.077578, 8.090194, 2.335797], [0.696214, 2.04353, 3.031999], [2.077701, 4.424736, 3.546993], [0.696214, 6.663035, 4.158038], [2.077821, 2.575418, 5.319274], [2.082874, 7.164644, 15.637205], [0.696214, 1.221116, 15.029595], [2.072849, 3.472637, 14.357303], [0.696214, 5.799057, 13.639062], [2.079273, -0.171709, 13.036823], [0.696214, 2.120923, 12.390848], [2.078652, 4.418324, 11.710327], [0.696214, 6.727232, 11.066845], [2.078098, 0.737537, 10.430048], [0.696214, 3.04771, 9.782593], [2.077501, 5.345724, 9.100791], [0.696214, 7.638662, 8.453699], [2.077779, 1.669652, 7.852642], [0.696214, 3.994296, 7.145389], [2.077868, 6.238281, 6.458676], [0.696214, 0.306702, 5.862764], [3.461657, 4.886164, 16.169132], [4.84138, 0.814241, 17.332485], [3.464917, 3.054161, 17.95401], [4.84138, 5.446824, 18.453483], [3.459508, -0.60257, 19.15833], [4.84138, 1.688327, 19.915643], [3.458711, 4.040056, 20.477287], [4.84138, 6.345998, 21.100426], [3.459006, 1.141956, 0.394386], [4.84138, 3.453558, 1.011225], [3.459152, 5.797904, 1.580549], [4.84138, 8.090107, 2.338462], [3.459481, 2.042804, 3.033513], [4.84138, 4.424996, 3.54767], [3.459263, 6.662277, 4.158834], [4.84138, 2.575668, 5.319779], [4.84138, 7.160263, 15.630336], [3.458923, 1.222404, 15.032352], [4.84138, 3.470856, 14.341269], [3.46182, 5.799374, 13.635543], [4.84138, -0.16934, 13.036161], [3.455979, 2.126045, 12.396251], [4.84138, 4.419473, 11.707485], [3.46032, 6.730198, 11.060144], [4.84138, 0.739221, 10.431013], [3.459463, 3.047272, 9.781922], [4.84138, 5.344773, 9.099537], [3.459539, 7.63887, 8.453192], [4.84138, 1.669618, 7.853198], [3.459388, 3.993983, 7.145116], [4.84138, 6.238132, 6.458576], [3.459591, 0.306553, 5.863393], [6.221103, 4.886164, 16.169132], [7.60412, 0.821471, 17.3344], [6.217843, 3.054161, 17.95401], [7.611399, 5.45164, 18.438067], [6.223252, -0.60257, 19.15833], [7.607889, 1.693911, 19.908643], [6.22405, 4.040056, 20.477287], [7.60505, 6.342567, 21.094317], [6.223755, 1.141956, 0.394386], [7.604486, 3.45321, 1.008456], [6.223608, 5.797904, 1.580549], [7.605182, 8.090194, 2.335797], [6.22328, 2.042804, 3.033513], [7.60506, 4.424736, 3.546993], [6.223497, 6.662277, 4.158834], [7.60494, 2.575418, 5.319274], [7.599887, 7.164644, 15.637205], [6.223837, 1.222404, 15.032352], [7.609911, 3.472637, 14.357303], [6.22094, 5.799374, 13.635543], [7.603488, -0.171709, 13.036823], [6.226781, 2.126045, 12.396251], [7.604108, 4.418324, 11.710327], [6.22244, 6.730198, 11.060144], [7.604662, 0.737537, 10.430048], [6.223298, 3.047272, 9.781922], [7.605259, 5.345724, 9.100791], [6.223221, 7.63887, 8.453192], [7.604982, 1.669652, 7.852642], [6.223372, 3.993983, 7.145116], [7.604893, 6.238281, 6.458676], [6.223169, 0.306553, 5.863393]]}}, {"cell": "Σ9(221) tilt boundary with one Pt", "site": "in place of one Pd, 0.0 Å from site 7, with like sites only 2.76 Å apart, 11 neighbours at 2.68–2.78 Å and the next at 3.87", "energy_from_the_grain_eV": -0.007, "k_mesh": [4, 4, 2], "energy_eV": -676174.3714769654, "stress_GPa": [[1.4176, -0.0, 0.0], [-0.0, 0.2205, 0.0155], [0.0, 0.0155, -0.5885]], "total_site_moment_bohr_magnetons": 0.0, "start_made_by": "relaxation in the learned potential PET-OMat", "start_angstrom": {"symbols": ["Pd", "Pd", "Pd", "Pd", "Pd", "Pd", "Pd", "Pd", "Pd", "Pd", "Pd", "Pd", "Pd", "Pd", "Pd", "Pd", "Pd", "Pd", "Pd", "Pd", "Pd", "Pd", "Pd", "Pd", "Pd", "Pd", "Pd", "Pd", "Pd", "Pt", "Pd", "Pd", "Pd", "Pd", "Pd", "Pd", "Pd", "Pd", "Pd", "Pd", "Pd", "Pd", "Pd", "Pd", "Pd", "Pd", "Pd", "Pd", "Pd", "Pd", "Pd", "Pd", "Pd", "Pd", "Pd", "Pd", "Pd", "Pd", "Pd", "Pd", "Pd", "Pd", "Pd", "Pd", "Pd", "Pd", "Pd", "Pd", "Pd", "Pd", "Pd", "Pd", "Pd", "Pd", "Pd", "Pd", "Pd", "Pd", "Pd", "Pd", "Pd", "Pd", "Pd", "Pd", "Pd", "Pd", "Pd", "Pd", "Pd", "Pd", "Pd", "Pd", "Pd", "Pd", "Pd", "Pd"], "cell": [[8.290332, 0.0, 0.0], [0.0, 8.290332, 0.0], [0.0, -0.829033, 21.45435]], "positions": [[0.696214, 4.894671, 16.168892], [2.078066, 0.821237, 17.330148], [0.696214, 3.056747, 17.946885], [2.078138, 5.442383, 18.452223], [0.696214, -0.606135, 19.151263], [2.078087, 1.684818, 19.910217], [0.696214, 4.032165, 20.478028], [2.078377, 6.343486, 21.094035], [0.696214, 1.139371, 0.391626], [2.078551, 3.447476, 1.008417], [0.696214, 5.798073, 1.572936], [2.079018, 8.090237, 2.33265], [0.696214, 2.039864, 3.037375], [2.077675, 4.428152, 3.533386], [0.696214, 6.668314, 4.148152], [2.070335, 2.608517, 5.330794], [2.078091, 7.166481, 15.632796], [0.696214, 1.232632, 15.029415], [2.077858, 3.476599, 14.343957], [0.696214, 5.802307, 13.640771], [2.078596, -0.170514, 13.038465], [0.696214, 2.122709, 12.388057], [2.079109, 4.423527, 11.714032], [0.696214, 6.731643, 11.063002], [2.079127, 0.733642, 10.429491], [0.696214, 3.043398, 9.79685], [2.076735, 5.346153, 9.101542], [0.696214, 7.640525, 8.448106], [2.076896, 1.671666, 7.852973], [0.696214, 3.986449, 7.178816], [2.069967, 6.215238, 6.449365], [0.696214, 0.307386, 5.856667], [3.460057, 4.894648, 16.168866], [4.84138, 0.820602, 17.330877], [3.459786, 3.05674, 17.947673], [4.84138, 5.442087, 18.453454], [3.459948, -0.605651, 19.152588], [4.84138, 1.685949, 19.912153], [3.459815, 4.032941, 20.479861], [4.84138, 6.344489, 21.096539], [3.460008, 1.140603, 0.394531], [4.84138, 3.448726, 1.013855], [3.46065, 5.798087, 1.577271], [4.84138, 8.092461, 2.337515], [3.456371, 2.039549, 3.046887], [4.84138, 4.42386, 3.545133], [3.46047, 6.661433, 4.15567], [4.84138, 2.580491, 5.323565], [4.84138, 7.167005, 15.631666], [3.459786, 1.233474, 15.030507], [4.84138, 3.477096, 14.342677], [3.46008, 5.803091, 13.639755], [4.84138, -0.170651, 13.03738], [3.459822, 2.122159, 12.390711], [4.84138, 4.423037, 11.711551], [3.457898, 6.728781, 11.056753], [4.84138, 0.733249, 10.428787], [3.462176, 3.045057, 9.788785], [4.84138, 5.349095, 9.103817], [3.456082, 7.642292, 8.443884], [4.84138, 1.665451, 7.851479], [3.464875, 3.994109, 7.156884], [4.84138, 6.243555, 6.457304], [3.450851, 0.309027, 5.855111], [6.222703, 4.894648, 16.168866], [7.604694, 0.821237, 17.330148], [6.222974, 3.05674, 17.947673], [7.604622, 5.442383, 18.452223], [6.222812, -0.605651, 19.152588], [7.604674, 1.684818, 19.910217], [6.222945, 4.032941, 20.479861], [7.604383, 6.343486, 21.094035], [6.222753, 1.140603, 0.394531], [7.60421, 3.447476, 1.008417], [6.222111, 5.798087, 1.577271], [7.603742, 8.090237, 2.33265], [6.226389, 2.039549, 3.046887], [7.605085, 4.428152, 3.533386], [6.22229, 6.661433, 4.15567], [7.612426, 2.608517, 5.330794], [7.60467, 7.166481, 15.632796], [6.222974, 1.233474, 15.030507], [7.604902, 3.476599, 14.343957], [6.22268, 5.803091, 13.639755], [7.604164, -0.170514, 13.038465], [6.222938, 2.122159, 12.390711], [7.603651, 4.423527, 11.714032], [6.224862, 6.728781, 11.056753], [7.603633, 0.733642, 10.429491], [6.220584, 3.045057, 9.788785], [7.606025, 5.346153, 9.101542], [6.226678, 7.642292, 8.443884], [7.605864, 1.671666, 7.852973], [6.217885, 3.994109, 7.156884], [7.612794, 6.215238, 6.449365], [6.23191, 0.309027, 5.855111]]}, "relaxed_by_dft_angstrom": {"symbols": ["Pd", "Pd", "Pd", "Pd", "Pd", "Pd", "Pd", "Pd", "Pd", "Pd", "Pd", "Pd", "Pd", "Pd", "Pd", "Pd", "Pd", "Pd", "Pd", "Pd", "Pd", "Pd", "Pd", "Pd", "Pd", "Pd", "Pd", "Pd", "Pd", "Pt", "Pd", "Pd", "Pd", "Pd", "Pd", "Pd", "Pd", "Pd", "Pd", "Pd", "Pd", "Pd", "Pd", "Pd", "Pd", "Pd", "Pd", "Pd", "Pd", "Pd", "Pd", "Pd", "Pd", "Pd", "Pd", "Pd", "Pd", "Pd", "Pd", "Pd", "Pd", "Pd", "Pd", "Pd", "Pd", "Pd", "Pd", "Pd", "Pd", "Pd", "Pd", "Pd", "Pd", "Pd", "Pd", "Pd", "Pd", "Pd", "Pd", "Pd", "Pd", "Pd", "Pd", "Pd", "Pd", "Pd", "Pd", "Pd", "Pd", "Pd", "Pd", "Pd", "Pd", "Pd", "Pd", "Pd"], "cell": [[8.290332, 0.0, 0.0], [0.0, 8.290332, 0.0], [0.0, -0.829033, 21.45435]], "positions": [[0.696214, 4.894671, 16.168892], [2.078066, 0.821237, 17.330148], [0.696214, 3.056747, 17.946885], [2.078138, 5.442383, 18.452223], [0.696214, -0.606135, 19.151263], [2.078087, 1.684818, 19.910217], [0.696214, 4.032165, 20.478028], [2.078377, 6.343486, 21.094035], [0.696214, 1.139371, 0.391626], [2.078551, 3.447476, 1.008417], [0.696214, 5.798073, 1.572936], [2.079018, 8.090237, 2.33265], [0.696214, 2.039864, 3.037375], [2.077675, 4.428152, 3.533386], [0.696214, 6.668314, 4.148152], [2.070335, 2.608517, 5.330794], [2.078091, 7.166481, 15.632796], [0.696214, 1.232632, 15.029415], [2.077858, 3.476599, 14.343957], [0.696214, 5.802307, 13.640771], [2.078596, -0.170514, 13.038465], [0.696214, 2.122709, 12.388057], [2.079109, 4.423527, 11.714032], [0.696214, 6.731643, 11.063002], [2.079127, 0.733642, 10.429491], [0.696214, 3.043398, 9.79685], [2.076735, 5.346153, 9.101542], [0.696214, 7.640525, 8.448106], [2.076896, 1.671666, 7.852973], [0.696214, 3.986449, 7.178816], [2.069967, 6.215238, 6.449365], [0.696214, 0.307386, 5.856667], [3.460057, 4.894648, 16.168866], [4.84138, 0.820602, 17.330877], [3.459786, 3.05674, 17.947673], [4.84138, 5.442087, 18.453454], [3.459948, -0.605651, 19.152588], [4.84138, 1.685949, 19.912153], [3.459815, 4.032941, 20.479861], [4.84138, 6.344489, 21.096539], [3.460008, 1.140603, 0.394531], [4.84138, 3.448726, 1.013855], [3.46065, 5.798087, 1.577271], [4.84138, 8.092461, 2.337515], [3.456371, 2.039549, 3.046887], [4.84138, 4.42386, 3.545133], [3.46047, 6.661433, 4.15567], [4.84138, 2.580491, 5.323565], [4.84138, 7.167005, 15.631666], [3.459786, 1.233474, 15.030507], [4.84138, 3.477096, 14.342677], [3.46008, 5.803091, 13.639755], [4.84138, -0.170651, 13.03738], [3.459822, 2.122159, 12.390711], [4.84138, 4.423037, 11.711551], [3.457898, 6.728781, 11.056753], [4.84138, 0.733249, 10.428787], [3.462176, 3.045057, 9.788785], [4.84138, 5.349095, 9.103817], [3.456082, 7.642292, 8.443884], [4.84138, 1.665451, 7.851479], [3.464875, 3.994109, 7.156884], [4.84138, 6.243555, 6.457304], [3.450851, 0.309027, 5.855111], [6.222703, 4.894648, 16.168866], [7.604694, 0.821237, 17.330148], [6.222974, 3.05674, 17.947673], [7.604622, 5.442383, 18.452223], [6.222812, -0.605651, 19.152588], [7.604674, 1.684818, 19.910217], [6.222945, 4.032941, 20.479861], [7.604383, 6.343486, 21.094035], [6.222753, 1.140603, 0.394531], [7.60421, 3.447476, 1.008417], [6.222111, 5.798087, 1.577271], [7.603742, 8.090237, 2.33265], [6.226389, 2.039549, 3.046887], [7.605085, 4.428152, 3.533386], [6.22229, 6.661433, 4.15567], [7.612426, 2.608517, 5.330794], [7.60467, 7.166481, 15.632796], [6.222974, 1.233474, 15.030507], [7.604902, 3.476599, 14.343957], [6.22268, 5.803091, 13.639755], [7.604164, -0.170514, 13.038465], [6.222938, 2.122159, 12.390711], [7.603651, 4.423527, 11.714032], [6.224862, 6.728781, 11.056753], [7.603633, 0.733642, 10.429491], [6.220584, 3.045057, 9.788785], [7.606025, 5.346153, 9.101542], [6.226678, 7.642292, 8.443884], [7.605864, 1.671666, 7.852973], [6.217885, 3.994109, 7.156884], [7.612794, 6.215238, 6.449365], [6.23191, 0.309027, 5.855111]]}}, {"cell": "Σ9(221) tilt boundary with one Pt", "site": "in place of one Pd, 0.0 Å from site 9, with like sites only 2.75 Å apart, 12 neighbours at 2.73–2.85 Å and the next at 3.83", "energy_from_the_grain_eV": 0.013, "k_mesh": [4, 4, 2], "energy_eV": -676174.3517368037, "stress_GPa": [[1.3774, -0.0, 0.0], [-0.0, 0.186, -0.0085], [0.0, -0.0085, -0.5431]], "total_site_moment_bohr_magnetons": 0.0, "start_made_by": "relaxation in the learned potential PET-OMat", "start_angstrom": {"symbols": ["Pd", "Pd", "Pd", "Pd", "Pd", "Pd", "Pd", "Pd", "Pd", "Pd", "Pd", "Pd", "Pd", "Pd", "Pd", "Pd", "Pd", "Pd", "Pd", "Pd", "Pd", "Pd", "Pd", "Pd", "Pd", "Pd", "Pd", "Pd", "Pd", "Pd", "Pd", "Pd", "Pd", "Pd", "Pd", "Pd", "Pd", "Pd", "Pd", "Pd", "Pd", "Pd", "Pd", "Pd", "Pd", "Pd", "Pd", "Pd", "Pd", "Pd", "Pd", "Pd", "Pd", "Pd", "Pd", "Pd", "Pd", "Pd", "Pd", "Pd", "Pd", "Pd", "Pd", "Pd", "Pd", "Pd", "Pd", "Pd", "Pd", "Pd", "Pd", "Pt", "Pd", "Pd", "Pd", "Pd", "Pd", "Pd", "Pd", "Pd", "Pd", "Pd", "Pd", "Pd", "Pd", "Pd", "Pd", "Pd", "Pd", "Pd", "Pd", "Pd", "Pd", "Pd", "Pd", "Pd"], "cell": [[8.290332, 0.0, 0.0], [0.0, 8.290332, 0.0], [0.0, -0.829033, 21.45435]], "positions": [[0.694848, 4.895529, 16.167862], [2.074279, 0.813401, 17.337002], [0.696759, 3.055516, 17.943908], [2.08082, 5.439529, 18.448398], [0.694304, -0.60884, 19.161432], [2.076219, 1.688895, 19.911316], [0.694861, 4.035353, 20.478813], [2.0813, 6.338329, 21.098137], [0.693221, 1.129706, 0.391274], [2.074976, 3.441456, 1.008837], [0.693997, 5.796882, 1.578534], [2.080639, 8.088796, 2.342708], [0.696105, 2.039448, 3.036032], [2.076929, 4.424949, 3.540308], [0.696353, 6.659645, 4.161683], [2.077417, 2.579471, 5.319236], [2.078638, 7.166349, 15.631991], [0.697001, 1.234941, 15.032551], [2.077595, 3.477624, 14.340904], [0.69623, 5.803845, 13.638443], [2.078091, -0.167077, 13.039106], [0.69624, 2.125468, 12.389469], [2.077906, 4.424242, 11.708298], [0.696383, 6.7344, 11.061942], [2.077886, 0.741491, 10.429402], [0.696119, 3.051036, 9.781077], [2.078057, 5.349225, 9.1009], [0.696082, 7.642586, 8.453794], [2.078049, 1.67265, 7.851408], [0.696389, 3.997448, 7.145715], [2.077947, 6.242077, 6.461271], [0.696144, 0.308568, 5.86226], [3.459658, 4.892378, 16.165337], [4.845037, 0.813401, 17.337002], [3.459658, 3.052699, 17.943493], [4.838496, 5.439529, 18.448398], [3.459658, -0.607681, 19.154031], [4.843097, 1.688895, 19.911316], [3.459658, 4.028546, 20.479571], [4.838017, 6.338329, 21.098137], [3.459658, 1.137107, 0.392951], [4.844341, 3.441456, 1.008837], [3.459658, 5.793203, 1.581767], [4.838677, 8.088796, 2.342708], [3.459658, 2.042656, 3.034412], [4.842387, 4.424949, 3.540308], [3.459658, 6.657825, 4.161927], [4.8419, 2.579471, 5.319236], [4.840678, 7.166349, 15.631991], [3.459658, 1.234697, 15.034152], [4.841721, 3.477624, 14.340904], [3.459658, 5.803445, 13.637821], [4.841226, -0.167077, 13.039106], [3.459658, 2.125426, 12.389188], [4.841411, 4.424242, 11.708298], [3.459658, 6.734728, 11.061663], [4.84143, 0.741491, 10.429402], [3.459658, 3.051297, 9.780585], [4.841259, 5.349225, 9.1009], [3.459658, 7.643302, 8.453243], [4.841267, 1.67265, 7.851408], [3.459658, 3.997482, 7.144959], [4.841369, 6.242077, 6.461271], [3.459658, 0.309442, 5.860368], [6.224468, 4.895529, 16.167862], [7.604824, 0.819051, 17.331971], [6.222557, 3.055516, 17.943908], [7.604824, 5.444099, 18.452813], [6.225012, -0.60884, 19.161432], [7.604824, 1.689192, 19.909819], [6.224455, 4.035353, 20.478813], [7.604824, 6.335272, 21.09442], [6.226095, 1.129706, 0.391274], [7.604824, 3.444067, 1.012475], [6.225319, 5.796882, 1.578534], [7.604824, 8.086032, 2.337064], [6.223211, 2.039448, 3.036032], [7.604824, 4.422442, 3.548024], [6.222964, 6.659645, 4.161683], [7.604824, 2.577433, 5.321518], [7.604824, 7.168017, 15.630542], [6.222315, 1.234941, 15.032551], [7.604824, 3.477847, 14.341804], [6.223087, 5.803845, 13.638443], [7.604824, -0.166659, 13.038491], [6.223077, 2.125468, 12.389469], [7.604824, 4.424151, 11.708584], [6.222933, 6.7344, 11.061942], [7.604824, 0.74139, 10.429547], [6.223197, 3.051036, 9.781077], [7.604824, 5.349291, 9.101203], [6.223234, 7.642586, 8.453794], [7.604824, 1.67261, 7.852503], [6.222928, 3.997448, 7.145715], [7.604824, 6.240822, 6.460794], [6.223172, 0.308568, 5.86226]]}, "relaxed_by_dft_angstrom": {"symbols": ["Pd", "Pd", "Pd", "Pd", "Pd", "Pd", "Pd", "Pd", "Pd", "Pd", "Pd", "Pd", "Pd", "Pd", "Pd", "Pd", "Pd", "Pd", "Pd", "Pd", "Pd", "Pd", "Pd", "Pd", "Pd", "Pd", "Pd", "Pd", "Pd", "Pd", "Pd", "Pd", "Pd", "Pd", "Pd", "Pd", "Pd", "Pd", "Pd", "Pd", "Pd", "Pd", "Pd", "Pd", "Pd", "Pd", "Pd", "Pd", "Pd", "Pd", "Pd", "Pd", "Pd", "Pd", "Pd", "Pd", "Pd", "Pd", "Pd", "Pd", "Pd", "Pd", "Pd", "Pd", "Pd", "Pd", "Pd", "Pd", "Pd", "Pd", "Pd", "Pt", "Pd", "Pd", "Pd", "Pd", "Pd", "Pd", "Pd", "Pd", "Pd", "Pd", "Pd", "Pd", "Pd", "Pd", "Pd", "Pd", "Pd", "Pd", "Pd", "Pd", "Pd", "Pd", "Pd", "Pd"], "cell": [[8.290332, 0.0, 0.0], [0.0, 8.290332, 0.0], [0.0, -0.829033, 21.45435]], "positions": [[0.694848, 4.895529, 16.167862], [2.074279, 0.813401, 17.337002], [0.696759, 3.055516, 17.943908], [2.08082, 5.439529, 18.448398], [0.694304, -0.60884, 19.161432], [2.076219, 1.688895, 19.911316], [0.694861, 4.035353, 20.478813], [2.0813, 6.338329, 21.098137], [0.693221, 1.129706, 0.391274], [2.074976, 3.441456, 1.008837], [0.693997, 5.796882, 1.578534], [2.080639, 8.088796, 2.342708], [0.696105, 2.039448, 3.036032], [2.076929, 4.424949, 3.540308], [0.696353, 6.659645, 4.161683], [2.077417, 2.579471, 5.319236], [2.078638, 7.166349, 15.631991], [0.697001, 1.234941, 15.032551], [2.077595, 3.477624, 14.340904], [0.69623, 5.803845, 13.638443], [2.078091, -0.167077, 13.039106], [0.69624, 2.125468, 12.389469], [2.077906, 4.424242, 11.708298], [0.696383, 6.7344, 11.061942], [2.077886, 0.741491, 10.429402], [0.696119, 3.051036, 9.781077], [2.078057, 5.349225, 9.1009], [0.696082, 7.642586, 8.453794], [2.078049, 1.67265, 7.851408], [0.696389, 3.997448, 7.145715], [2.077947, 6.242077, 6.461271], [0.696144, 0.308568, 5.86226], [3.459658, 4.892378, 16.165337], [4.845037, 0.813401, 17.337002], [3.459658, 3.052699, 17.943493], [4.838496, 5.439529, 18.448398], [3.459658, -0.607681, 19.154031], [4.843097, 1.688895, 19.911316], [3.459658, 4.028546, 20.479571], [4.838017, 6.338329, 21.098137], [3.459658, 1.137107, 0.392951], [4.844341, 3.441456, 1.008837], [3.459658, 5.793203, 1.581767], [4.838677, 8.088796, 2.342708], [3.459658, 2.042656, 3.034412], [4.842387, 4.424949, 3.540308], [3.459658, 6.657825, 4.161927], [4.8419, 2.579471, 5.319236], [4.840678, 7.166349, 15.631991], [3.459658, 1.234697, 15.034152], [4.841721, 3.477624, 14.340904], [3.459658, 5.803445, 13.637821], [4.841226, -0.167077, 13.039106], [3.459658, 2.125426, 12.389188], [4.841411, 4.424242, 11.708298], [3.459658, 6.734728, 11.061663], [4.84143, 0.741491, 10.429402], [3.459658, 3.051297, 9.780585], [4.841259, 5.349225, 9.1009], [3.459658, 7.643302, 8.453243], [4.841267, 1.67265, 7.851408], [3.459658, 3.997482, 7.144959], [4.841369, 6.242077, 6.461271], [3.459658, 0.309442, 5.860368], [6.224468, 4.895529, 16.167862], [7.604824, 0.819051, 17.331971], [6.222557, 3.055516, 17.943908], [7.604824, 5.444099, 18.452813], [6.225012, -0.60884, 19.161432], [7.604824, 1.689192, 19.909819], [6.224455, 4.035353, 20.478813], [7.604824, 6.335272, 21.09442], [6.226095, 1.129706, 0.391274], [7.604824, 3.444067, 1.012475], [6.225319, 5.796882, 1.578534], [7.604824, 8.086032, 2.337064], [6.223211, 2.039448, 3.036032], [7.604824, 4.422442, 3.548024], [6.222964, 6.659645, 4.161683], [7.604824, 2.577433, 5.321518], [7.604824, 7.168017, 15.630542], [6.222315, 1.234941, 15.032551], [7.604824, 3.477847, 14.341804], [6.223087, 5.803845, 13.638443], [7.604824, -0.166659, 13.038491], [6.223077, 2.125468, 12.389469], [7.604824, 4.424151, 11.708584], [6.222933, 6.7344, 11.061942], [7.604824, 0.74139, 10.429547], [6.223197, 3.051036, 9.781077], [7.604824, 5.349291, 9.101203], [6.223234, 7.642586, 8.453794], [7.604824, 1.67261, 7.852503], [6.222928, 3.997448, 7.145715], [7.604824, 6.240822, 6.460794], [6.223172, 0.308568, 5.86226]]}}, {"cell": "clean Σ5(100) twist boundary", "k_mesh": [4, 4, 2], "energy_eV": -698565.9906423743, "stress_GPa": [[2.1605, 0.0, -0.0], [0.0, 2.1605, -0.0], [-0.0, -0.0, -0.3227]], "total_site_moment_bohr_magnetons": 0.0, "start_made_by": "relaxation in the learned potential PET-OMat", "start_angstrom": {"symbols": ["Pd", "Pd", "Pd", "Pd", "Pd", "Pd", "Pd", "Pd", "Pd", "Pd", "Pd", "Pd", "Pd", "Pd", "Pd", "Pd", "Pd", "Pd", "Pd", "Pd", "Pd", "Pd", "Pd", "Pd", "Pd", "Pd", "Pd", "Pd", "Pd", "Pd", "Pd", "Pd", "Pd", "Pd", "Pd", "Pd", "Pd", "Pd", "Pd", "Pd", "Pd", "Pd", "Pd", "Pd", "Pd", "Pd", "Pd", "Pd", "Pd", "Pd", "Pd", "Pd", "Pd", "Pd", "Pd", "Pd", "Pd", "Pd", "Pd", "Pd", "Pd", "Pd", "Pd", "Pd", "Pd", "Pd", "Pd", "Pd", "Pd", "Pd", "Pd", "Pd", "Pd", "Pd", "Pd", "Pd", "Pd", "Pd", "Pd", "Pd", "Pd", "Pd", "Pd", "Pd", "Pd", "Pd", "Pd", "Pd", "Pd", "Pd", "Pd", "Pd", "Pd", "Pd", "Pd", "Pd", "Pd", "Pd", "Pd", "Pd"], "cell": [[8.290332, -2.763444, 0.0], [2.763444, 8.290332, 0.0], [0.0, 0.0, 20.149965]], "positions": [[8.56476, 2.975949, 16.29639], [3.108449, 2.921573, 16.29639], [2.983496, 5.668816, 16.29639], [0.290629, 0.087552, 16.29639], [8.57286, 0.150028, 16.052648], [9.954582, 4.295194, 18.255777], [4.441888, 4.322598, 18.193083], [7.218542, 1.517556, 18.193083], [1.636847, 1.545944, 18.193083], [1.650056, 4.267791, 18.193083], [0.291042, 0.158407, 0.010565], [8.57286, 0.150028, 0.010565], [8.564347, 2.905094, 0.010565], [3.037594, 2.921986, 0.010565], [3.054351, 5.668403, 0.010565], [1.636847, 1.545944, 1.978013], [1.650056, 4.267791, 1.978013], [9.954582, 4.295194, 1.915319], [4.441888, 4.322598, 1.978013], [7.218542, 1.517556, 1.978013], [3.108449, 2.921573, 3.874706], [2.983496, 5.668816, 3.874706], [5.817517, 2.850996, 3.874706], [8.57286, 0.150028, 4.118448], [8.56476, 2.975949, 3.874706], [8.25255, 2.039318, 13.949689], [2.171818, 3.233783, 13.949689], [9.954582, 4.295194, 14.193431], [6.683571, -0.170282, 13.949689], [0.602839, 1.024183, 13.949689], [1.945682, 5.154667, 12.052995], [4.146263, 3.435722, 12.052995], [6.331666, 1.813182, 12.052995], [8.57286, 0.150028, 11.990302], [8.050611, 4.013763, 12.052995], [6.626639, -0.1281, 10.085548], [0.560657, 0.967251, 10.085548], [8.294732, 2.09625, 10.085548], [2.22875, 3.191601, 10.085548], [9.954582, 4.295194, 10.085548], [8.57286, 0.150028, 8.180794], [2.523723, 1.250319, 8.118101], [1.945682, 5.154667, 8.118101], [4.146263, 3.435722, 8.118101], [6.331666, 1.813182, 8.118101], [2.171818, 3.233783, 6.221407], [9.954582, 4.295194, 5.977665], [6.683571, -0.170282, 6.221407], [0.602839, 1.024183, 6.221407], [8.25255, 2.039318, 6.221407], [3.037872, 0.212505, 16.29639], [8.635337, 5.685017, 16.29639], [5.74694, 0.141928, 16.29639], [5.817517, 2.850996, 16.29639], [5.809416, 5.676916, 16.052648], [4.427694, 1.53175, 18.255777], [7.205332, -1.20429, 18.193083], [4.455098, 7.044445, 18.193083], [7.163735, 4.309388, 18.193083], [4.4135, -1.259097, 18.193083], [5.81793, 2.921851, 0.010565], [5.809416, 5.676916, 0.010565], [3.037459, 0.14165, 0.010565], [8.564482, 5.68543, 0.010565], [5.817795, 0.141515, 0.010565], [7.163735, 4.309388, 1.978013], [4.4135, -1.259097, 1.978013], [4.427694, 1.53175, 1.915319], [7.205332, -1.20429, 1.978013], [4.455098, 7.044445, 1.978013], [8.635337, 5.685017, 3.874706], [5.74694, 0.141928, 3.874706], [0.290629, 0.087552, 3.874706], [5.809416, 5.676916, 4.118448], [3.037872, 0.212505, 3.874706], [2.725662, -0.724126, 13.949689], [7.698706, 5.997227, 13.949689], [4.427694, 1.53175, 14.193431], [3.920127, 5.356606, 13.949689], [6.129727, 3.787627, 13.949689], [4.709126, -0.372221, 12.052995], [6.909707, -2.091166, 12.052995], [3.568222, 7.34007, 12.052995], [5.809416, 5.676916, 11.990302], [2.523723, 1.250319, 12.052995], [3.863195, 5.398788, 10.085548], [6.087545, 3.730695, 10.085548], [2.767844, -0.667194, 10.085548], [7.755638, 5.955045, 10.085548], [4.427694, 1.53175, 10.085548], [5.809416, 5.676916, 8.180794], [8.050611, 4.013763, 8.118101], [4.709126, -0.372221, 8.118101], [6.909707, -2.091166, 8.118101], [3.568222, 7.34007, 8.118101], [7.698706, 5.997227, 6.221407], [4.427694, 1.53175, 5.977665], [3.920127, 5.356606, 6.221407], [6.129727, 3.787627, 6.221407], [2.725662, -0.724126, 6.221407]]}, "relaxed_by_dft_angstrom": {"symbols": ["Pd", "Pd", "Pd", "Pd", "Pd", "Pd", "Pd", "Pd", "Pd", "Pd", "Pd", "Pd", "Pd", "Pd", "Pd", "Pd", "Pd", "Pd", "Pd", "Pd", "Pd", "Pd", "Pd", "Pd", "Pd", "Pd", "Pd", "Pd", "Pd", "Pd", "Pd", "Pd", "Pd", "Pd", "Pd", "Pd", "Pd", "Pd", "Pd", "Pd", "Pd", "Pd", "Pd", "Pd", "Pd", "Pd", "Pd", "Pd", "Pd", "Pd", "Pd", "Pd", "Pd", "Pd", "Pd", "Pd", "Pd", "Pd", "Pd", "Pd", "Pd", "Pd", "Pd", "Pd", "Pd", "Pd", "Pd", "Pd", "Pd", "Pd", "Pd", "Pd", "Pd", "Pd", "Pd", "Pd", "Pd", "Pd", "Pd", "Pd", "Pd", "Pd", "Pd", "Pd", "Pd", "Pd", "Pd", "Pd", "Pd", "Pd", "Pd", "Pd", "Pd", "Pd", "Pd", "Pd", "Pd", "Pd", "Pd", "Pd"], "cell": [[8.290332, -2.763444, 0.0], [2.763444, 8.290332, 0.0], [0.0, 0.0, 20.149965]], "positions": [[8.561936, 2.984952, 16.293233], [3.117452, 2.924397, 16.293233], [2.974493, 5.665992, 16.293233], [0.293453, 0.078549, 16.293233], [8.57286, 0.150028, 16.050389], [9.954582, 4.295194, 18.257148], [4.439693, 4.324836, 18.194437], [7.22078, 1.519752, 18.194437], [1.634609, 1.543749, 18.194437], [1.652252, 4.265553, 18.194437], [0.287101, 0.160391, 0.010565], [8.57286, 0.150028, 0.010565], [8.568288, 2.90311, 0.010565], [3.03561, 2.918045, 0.010565], [3.056334, 5.672344, 0.010565], [1.634609, 1.543749, 1.976659], [1.652252, 4.265553, 1.976659], [9.954582, 4.295194, 1.913948], [4.439693, 4.324836, 1.976659], [7.22078, 1.519752, 1.976659], [3.117452, 2.924397, 3.877863], [2.974493, 5.665992, 3.877863], [5.820341, 2.841993, 3.877863], [8.57286, 0.150028, 4.120707], [8.561936, 2.984952, 3.877863], [8.244889, 2.03381, 13.952845], [2.16631, 3.241444, 13.952845], [9.954582, 4.295194, 14.19569], [6.689079, -0.177943, 13.952845], [0.6105, 1.029691, 13.952845], [1.948781, 5.15514, 12.051642], [4.143164, 3.435249, 12.051642], [6.331193, 1.816281, 12.051642], [8.57286, 0.150028, 11.988931], [8.051084, 4.010664, 12.051642], [6.627417, -0.123757, 10.085548], [0.556313, 0.968029, 10.085548], [8.299075, 2.095472, 10.085548], [2.227972, 3.187257, 10.085548], [9.954582, 4.295194, 10.085548], [8.57286, 0.150028, 8.182165], [2.524196, 1.24722, 8.119454], [1.948781, 5.15514, 8.119454], [4.143164, 3.435249, 8.119454], [6.331193, 1.816281, 8.119454], [2.16631, 3.241444, 6.21825], [9.954582, 4.295194, 5.975406], [6.689079, -0.177943, 6.21825], [0.6105, 1.029691, 6.21825], [8.244889, 2.03381, 6.21825], [3.035048, 0.221508, 16.293233], [8.64434, 5.687841, 16.293233], [5.737937, 0.139104, 16.293233], [5.820341, 2.841993, 16.293233], [5.809416, 5.676916, 16.050389], [4.427694, 1.53175, 18.257148], [7.203137, -1.202052, 18.194437], [4.457336, 7.04664, 18.194437], [7.161497, 4.307193, 18.194437], [4.415696, -1.261335, 18.194437], [5.813989, 2.923835, 0.010565], [5.809416, 5.676916, 0.010565], [3.0414, 0.139666, 0.010565], [8.562498, 5.681489, 0.010565], [5.819778, 0.145456, 0.010565], [7.161497, 4.307193, 1.976659], [4.415696, -1.261335, 1.976659], [4.427694, 1.53175, 1.913948], [7.203137, -1.202052, 1.976659], [4.457336, 7.04664, 1.976659], [8.64434, 5.687841, 3.877863], [5.737937, 0.139104, 3.877863], [0.293453, 0.078549, 3.877863], [5.809416, 5.676916, 4.120707], [3.035048, 0.221508, 3.877863], [2.718001, -0.729634, 13.952845], [7.693198, 6.004888, 13.952845], [4.427694, 1.53175, 14.19569], [3.925635, 5.348945, 13.952845], [6.137388, 3.793135, 13.952845], [4.712225, -0.371748, 12.051642], [6.906608, -2.091639, 12.051642], [3.567749, 7.343169, 12.051642], [5.809416, 5.676916, 11.988931], [2.524196, 1.24722, 12.051642], [3.863973, 5.403131, 10.085548], [6.083201, 3.731473, 10.085548], [2.772187, -0.667972, 10.085548], [7.75486, 5.950701, 10.085548], [4.427694, 1.53175, 10.085548], [5.809416, 5.676916, 8.182165], [8.051084, 4.010664, 8.119454], [4.712225, -0.371748, 8.119454], [6.906608, -2.091639, 8.119454], [3.567749, 7.343169, 8.119454], [7.693198, 6.004888, 6.21825], [4.427694, 1.53175, 5.975406], [3.925635, 5.348945, 6.21825], [6.137388, 3.793135, 6.21825], [2.718001, -0.729634, 6.21825]]}}, {"cell": "Σ5(100) twist boundary with one Pt", "site": "in place of one Pd, 0.0 Å from site 4, 12 neighbours at 2.73–2.79 Å and the next at 3.81", "energy_from_the_grain_eV": -0.031, "k_mesh": [4, 4, 2], "energy_eV": -704117.1910258506, "stress_GPa": [[2.1336, 0.0, -0.0], [0.0, 2.1336, -0.0], [-0.0, -0.0, -0.3438]], "total_site_moment_bohr_magnetons": 0.0, "start_made_by": "relaxation in the learned potential PET-OMat", "start_angstrom": {"symbols": ["Pd", "Pd", "Pd", "Pd", "Pd", "Pd", "Pd", "Pd", "Pd", "Pd", "Pd", "Pd", "Pd", "Pd", "Pd", "Pd", "Pd", "Pd", "Pd", "Pd", "Pd", "Pd", "Pd", "Pd", "Pd", "Pd", "Pd", "Pd", "Pd", "Pd", "Pd", "Pd", "Pd", "Pd", "Pd", "Pd", "Pd", "Pd", "Pd", "Pd", "Pd", "Pd", "Pd", "Pd", "Pd", "Pd", "Pd", "Pd", "Pd", "Pd", "Pd", "Pd", "Pd", "Pd", "Pd", "Pt", "Pd", "Pd", "Pd", "Pd", "Pd", "Pd", "Pd", "Pd", "Pd", "Pd", "Pd", "Pd", "Pd", "Pd", "Pd", "Pd", "Pd", "Pd", "Pd", "Pd", "Pd", "Pd", "Pd", "Pd", "Pd", "Pd", "Pd", "Pd", "Pd", "Pd", "Pd", "Pd", "Pd", "Pd", "Pd", "Pd", "Pd", "Pd", "Pd", "Pd", "Pd", "Pd", "Pd", "Pd"], "cell": [[8.290332, -2.763444, 0.0], [2.763444, 8.290332, 0.0], [0.0, 0.0, 20.149965]], "positions": [[8.557958, 2.992974, 16.295489], [3.116982, 2.922202, 16.300739], [2.970657, 5.664766, 16.295489], [0.298864, 0.077464, 16.295489], [8.573577, 0.153497, 16.053597], [9.955299, 4.298663, 18.260307], [4.438787, 4.325215, 18.200899], [7.218407, 1.524843, 18.200899], [1.638416, 1.545595, 18.200899], [1.642835, 4.272122, 18.198973], [0.287714, 0.162394, 0.01613], [8.573577, 0.153497, 0.016848], [8.569109, 2.908044, 0.01613], [3.038637, 2.919841, 0.013246], [3.055585, 5.675917, 0.01613], [1.634077, 1.547148, 1.983047], [1.655781, 4.267151, 1.977957], [9.955299, 4.298663, 1.919847], [4.44034, 4.329553, 1.983047], [7.222746, 1.523291, 1.983047], [3.118035, 2.928748, 3.883569], [2.974568, 5.669454, 3.882015], [5.821941, 2.845596, 3.883569], [8.573577, 0.153497, 4.124997], [8.562646, 2.989063, 3.882015], [8.245385, 2.035176, 13.957271], [2.169746, 3.246691, 13.959617], [9.955299, 4.298663, 14.199187], [6.687077, -0.176253, 13.959617], [0.611438, 1.035262, 13.957271], [1.949915, 5.158405, 12.056803], [4.144897, 3.439376, 12.055719], [6.332569, 1.818734, 12.055719], [8.573577, 0.153497, 11.994125], [8.051597, 4.013715, 12.056803], [6.627988, -0.120626, 10.089793], [0.556968, 0.971782, 10.090413], [8.299854, 2.098656, 10.090413], [2.228835, 3.191063, 10.089793], [9.955299, 4.298663, 10.091293], [8.573577, 0.153497, 8.187082], [2.525014, 1.25044, 8.124122], [1.949516, 5.159054, 8.124275], [4.143632, 3.438616, 8.124122], [6.331808, 1.819998, 8.124122], [2.166338, 3.244838, 6.223311], [9.955299, 4.298663, 5.979846], [6.690485, -0.1744, 6.223311], [0.611122, 1.032837, 6.222543], [8.245701, 2.037601, 6.222543], [3.041429, 0.22379, 16.300739], [8.64961, 5.696004, 16.295489], [5.739841, 0.148236, 16.300739], [5.815394, 2.846649, 16.300739], [5.810133, 5.680385, 16.053597], [4.428411, 1.535219, 18.263059], [7.213987, -1.201684, 18.198973], [4.454952, 7.039975, 18.198973], [7.165315, 4.320795, 18.198973], [4.418036, -1.254777, 18.200899], [5.813033, 2.924994, 0.013246], [5.810133, 5.680385, 0.016848], [3.04379, 0.145444, 0.013246], [8.564681, 5.684853, 0.01613], [5.818185, 0.150597, 0.013246], [7.160343, 4.307849, 1.977957], [4.416483, -1.259115, 1.983047], [4.428411, 1.535219, 1.925238], [7.201042, -1.196713, 1.977957], [4.459924, 7.052921, 1.977957], [8.645699, 5.691316, 3.882015], [5.738788, 0.14169, 3.883569], [0.294177, 0.081375, 3.882015], [5.810133, 5.680385, 4.124997], [3.034882, 0.224842, 3.883569], [2.716939, -0.723447, 13.959617], [7.691813, 6.008577, 13.957271], [4.428411, 1.535219, 14.192949], [3.928454, 5.352193, 13.957271], [6.139883, 3.793885, 13.959617], [4.711926, -0.368938, 12.055719], [6.906908, -2.087967, 12.056803], [3.568669, 7.347055, 12.056803], [5.810133, 5.680385, 11.994125], [2.524254, 1.251704, 12.055719], [3.864975, 5.406661, 10.090413], [6.084256, 3.734796, 10.089793], [2.772566, -0.664358, 10.089793], [7.755292, 5.954108, 10.090413], [4.428411, 1.535219, 10.090168], [5.810133, 5.680385, 8.187082], [8.052246, 4.014115, 8.124275], [4.713191, -0.368178, 8.124122], [6.907307, -2.088616, 8.124275], [3.568021, 7.346655, 8.124275], [7.694238, 6.008261, 6.222543], [4.428411, 1.535219, 5.980271], [3.926029, 5.352509, 6.222543], [6.13803, 3.797293, 6.223311], [2.718793, -0.726855, 6.223311]]}, "relaxed_by_dft_angstrom": {"symbols": ["Pd", "Pd", "Pd", "Pd", "Pd", "Pd", "Pd", "Pd", "Pd", "Pd", "Pd", "Pd", "Pd", "Pd", "Pd", "Pd", "Pd", "Pd", "Pd", "Pd", "Pd", "Pd", "Pd", "Pd", "Pd", "Pd", "Pd", "Pd", "Pd", "Pd", "Pd", "Pd", "Pd", "Pd", "Pd", "Pd", "Pd", "Pd", "Pd", "Pd", "Pd", "Pd", "Pd", "Pd", "Pd", "Pd", "Pd", "Pd", "Pd", "Pd", "Pd", "Pd", "Pd", "Pd", "Pd", "Pt", "Pd", "Pd", "Pd", "Pd", "Pd", "Pd", "Pd", "Pd", "Pd", "Pd", "Pd", "Pd", "Pd", "Pd", "Pd", "Pd", "Pd", "Pd", "Pd", "Pd", "Pd", "Pd", "Pd", "Pd", "Pd", "Pd", "Pd", "Pd", "Pd", "Pd", "Pd", "Pd", "Pd", "Pd", "Pd", "Pd", "Pd", "Pd", "Pd", "Pd", "Pd", "Pd", "Pd", "Pd"], "cell": [[8.290332, -2.763444, 0.0], [2.763444, 8.290332, 0.0], [0.0, 0.0, 20.149965]], "positions": [[8.557958, 2.992974, 16.295489], [3.116982, 2.922202, 16.300739], [2.970657, 5.664766, 16.295489], [0.298864, 0.077464, 16.295489], [8.573577, 0.153497, 16.053597], [9.955299, 4.298663, 18.260307], [4.438787, 4.325215, 18.200899], [7.218407, 1.524843, 18.200899], [1.638416, 1.545595, 18.200899], [1.642835, 4.272122, 18.198973], [0.287714, 0.162394, 0.01613], [8.573577, 0.153497, 0.016848], [8.569109, 2.908045, 0.01613], [3.038637, 2.919841, 0.013246], [3.055586, 5.675917, 0.01613], [1.634077, 1.547148, 1.983047], [1.655781, 4.267151, 1.977957], [9.955299, 4.298663, 1.919847], [4.44034, 4.329553, 1.983047], [7.222746, 1.523291, 1.983047], [3.118035, 2.928748, 3.883569], [2.974568, 5.669454, 3.882015], [5.821941, 2.845596, 3.883569], [8.573577, 0.153497, 4.124997], [8.562646, 2.989063, 3.882015], [8.245385, 2.035176, 13.957271], [2.169746, 3.246691, 13.959617], [9.955299, 4.298663, 14.199187], [6.687077, -0.176253, 13.959617], [0.611438, 1.035262, 13.957271], [1.949915, 5.158405, 12.056803], [4.144897, 3.439376, 12.055719], [6.332569, 1.818734, 12.055719], [8.573577, 0.153497, 11.994125], [8.051597, 4.013715, 12.056803], [6.627988, -0.120626, 10.089793], [0.556969, 0.971782, 10.090413], [8.299854, 2.098656, 10.090413], [2.228835, 3.191064, 10.089793], [9.955299, 4.298663, 10.091293], [8.573577, 0.153497, 8.187082], [2.525014, 1.25044, 8.124122], [1.949516, 5.159054, 8.124275], [4.143632, 3.438616, 8.124122], [6.331808, 1.819998, 8.124122], [2.166338, 3.244838, 6.223311], [9.955299, 4.298663, 5.979846], [6.690485, -0.1744, 6.223311], [0.611122, 1.032837, 6.222543], [8.245701, 2.037601, 6.222543], [3.041429, 0.22379, 16.300739], [8.64961, 5.696004, 16.295489], [5.739841, 0.148236, 16.300739], [5.815394, 2.846648, 16.300739], [5.810133, 5.680385, 16.053597], [4.428411, 1.535219, 18.263059], [7.213987, -1.201684, 18.198973], [4.454952, 7.039975, 18.198973], [7.165315, 4.320795, 18.198973], [4.418036, -1.254777, 18.200899], [5.813033, 2.924994, 0.013246], [5.810133, 5.680385, 0.016848], [3.04379, 0.145445, 0.013246], [8.564681, 5.684853, 0.01613], [5.818186, 0.150597, 0.013246], [7.160343, 4.307849, 1.977957], [4.416483, -1.259115, 1.983047], [4.428411, 1.535219, 1.925238], [7.201042, -1.196713, 1.977957], [4.459924, 7.052921, 1.977957], [8.645699, 5.691316, 3.882015], [5.738788, 0.14169, 3.883569], [0.294177, 0.081375, 3.882015], [5.810133, 5.680385, 4.124997], [3.034882, 0.224842, 3.883569], [2.716939, -0.723447, 13.959617], [7.691813, 6.008577, 13.957271], [4.428411, 1.535219, 14.192949], [3.928454, 5.352193, 13.957271], [6.139883, 3.793885, 13.959617], [4.711926, -0.368938, 12.055719], [6.906908, -2.087967, 12.056803], [3.568669, 7.347055, 12.056803], [5.810133, 5.680385, 11.994125], [2.524254, 1.251704, 12.055719], [3.864975, 5.406662, 10.090413], [6.084256, 3.734796, 10.089793], [2.772567, -0.664358, 10.089793], [7.755292, 5.954108, 10.090413], [4.428411, 1.535219, 10.090168], [5.810133, 5.680385, 8.187082], [8.052246, 4.014115, 8.124275], [4.713191, -0.368178, 8.124122], [6.907307, -2.088616, 8.124275], [3.568021, 7.346655, 8.124275], [7.694238, 6.008261, 6.222543], [4.428411, 1.535219, 5.980271], [3.926029, 5.352509, 6.222543], [6.13803, 3.797293, 6.223311], [2.718793, -0.726855, 6.223311]]}}, {"cell": "Σ5(100) twist boundary with one Pt", "site": "in place of one Pd, 0.0 Å from site 1, with like sites only 2.55 Å apart, 10 neighbours at 2.55–2.83 Å and the next at 3.53", "energy_from_the_grain_eV": -0.027, "k_mesh": [4, 4, 2], "energy_eV": -704117.1871259334, "stress_GPa": [[2.1471, -0.0272, 0.0454], [-0.0272, 2.1349, 0.0536], [0.0454, 0.0536, -0.3562]], "total_site_moment_bohr_magnetons": 0.0, "start_made_by": "relaxation in the learned potential PET-OMat", "start_angstrom": {"symbols": ["Pd", "Pd", "Pd", "Pd", "Pd", "Pd", "Pd", "Pd", "Pd", "Pd", "Pd", "Pd", "Pd", "Pd", "Pd", "Pd", "Pd", "Pd", "Pd", "Pd", "Pd", "Pd", "Pd", "Pd", "Pd", "Pd", "Pd", "Pd", "Pd", "Pd", "Pd", "Pd", "Pd", "Pd", "Pd", "Pd", "Pd", "Pd", "Pd", "Pd", "Pd", "Pd", "Pd", "Pd", "Pd", "Pd", "Pd", "Pd", "Pd", "Pd", "Pd", "Pt", "Pd", "Pd", "Pd", "Pd", "Pd", "Pd", "Pd", "Pd", "Pd", "Pd", "Pd", "Pd", "Pd", "Pd", "Pd", "Pd", "Pd", "Pd", "Pd", "Pd", "Pd", "Pd", "Pd", "Pd", "Pd", "Pd", "Pd", "Pd", "Pd", "Pd", "Pd", "Pd", "Pd", "Pd", "Pd", "Pd", "Pd", "Pd", "Pd", "Pd", "Pd", "Pd", "Pd", "Pd", "Pd", "Pd", "Pd", "Pd"], "cell": [[8.290332, -2.763444, 0.0], [2.763444, 8.290332, 0.0], [0.0, 0.0, 20.149965]], "positions": [[8.558848, 2.990101, 16.292804], [3.116053, 2.919339, 16.295729], [2.984332, 5.65862, 16.29896], [0.271682, 0.084687, 16.292478], [8.577469, 0.165616, 16.051608], [9.951714, 4.28916, 18.265531], [4.4388, 4.315426, 18.194648], [7.217619, 1.507083, 18.192044], [1.632363, 1.539202, 18.197234], [1.649989, 4.260948, 18.196711], [0.288212, 0.154572, 0.017728], [8.5691, 0.141605, 0.011034], [8.566959, 2.892738, 0.017925], [3.035418, 2.911339, 0.012461], [3.052985, 5.668037, 0.010332], [1.635291, 1.538967, 1.980115], [1.65255, 4.259193, 1.979452], [9.955246, 4.289436, 1.919928], [4.437927, 4.317958, 1.981633], [7.219397, 1.513974, 1.98228], [3.116703, 2.920385, 3.882308], [2.974398, 5.661507, 3.88274], [5.82126, 2.837667, 3.88561], [8.572337, 0.151361, 4.12598], [8.563317, 2.981479, 3.880579], [8.250036, 2.047759, 13.949374], [2.174273, 3.258019, 13.95507], [9.948792, 4.319641, 14.218518], [6.706492, -0.154397, 13.944081], [0.623144, 1.047006, 13.955907], [1.951024, 5.174759, 12.058169], [4.146021, 3.451715, 12.05598], [6.333783, 1.832903, 12.052518], [8.58167, 0.163671, 11.987683], [8.054777, 4.030264, 12.061788], [6.631518, -0.110925, 10.089969], [0.561492, 0.979707, 10.088709], [8.301942, 2.111185, 10.090065], [2.232338, 3.202077, 10.088978], [9.956459, 4.309264, 10.09006], [8.575058, 0.161419, 8.187532], [2.5271, 1.259073, 8.123953], [1.949835, 5.167675, 8.123989], [4.144228, 3.448083, 8.123433], [6.332447, 1.829596, 8.125623], [2.166329, 3.25364, 6.221553], [9.953625, 4.303576, 5.979488], [6.690187, -0.164604, 6.224461], [0.610441, 1.040443, 6.222284], [8.243607, 2.045048, 6.224106], [3.018751, 0.221626, 16.297894], [8.631634, 5.668982, 16.329898], [5.731758, 0.095723, 16.281108], [5.815538, 2.811875, 16.288555], [5.829268, 5.671233, 16.056977], [4.428572, 1.520403, 18.255917], [7.20026, -1.208179, 18.203337], [4.452656, 7.041976, 18.194967], [7.154083, 4.289324, 18.206376], [4.41086, -1.270742, 18.20352], [5.813509, 2.91614, 0.010797], [5.803277, 5.66855, 0.017552], [3.042157, 0.130709, 0.009858], [8.559939, 5.673795, 0.024408], [5.818022, 0.139733, 0.018196], [7.15873, 4.300108, 1.982218], [4.413134, -1.266288, 1.981931], [4.426934, 1.527431, 1.918152], [7.203724, -1.206698, 1.983243], [4.455336, 7.041051, 1.981554], [8.643468, 5.682999, 3.881184], [5.736484, 0.133793, 3.882803], [0.294699, 0.076467, 3.884281], [5.80721, 5.676443, 4.12526], [3.035219, 0.218782, 3.881404], [2.719873, -0.71874, 13.955373], [7.706782, 6.030195, 13.982926], [4.428207, 1.532803, 14.196737], [3.928656, 5.36637, 13.9557], [6.13789, 3.803754, 13.960261], [4.718484, -0.363236, 12.057503], [6.91283, -2.07874, 12.056338], [3.570713, 7.356998, 12.057687], [5.819499, 5.690159, 12.00065], [2.531084, 1.259651, 12.053419], [3.867075, 5.417887, 10.091542], [6.085958, 3.746838, 10.09182], [2.776937, -0.657268, 10.091195], [7.75894, 5.963327, 10.090129], [4.430874, 1.545221, 10.089874], [5.811964, 5.688226, 8.187143], [8.052694, 4.023618, 8.122791], [4.714719, -0.36014, 8.124491], [6.908307, -2.080149, 8.123018], [3.569616, 7.355141, 8.125131], [7.693817, 6.017818, 6.220254], [4.427608, 1.539262, 5.981412], [3.925652, 5.36256, 6.22485], [6.136476, 3.804833, 6.221962], [2.71799, -0.718953, 6.224429]]}, "relaxed_by_dft_angstrom": {"symbols": ["Pd", "Pd", "Pd", "Pd", "Pd", "Pd", "Pd", "Pd", "Pd", "Pd", "Pd", "Pd", "Pd", "Pd", "Pd", "Pd", "Pd", "Pd", "Pd", "Pd", "Pd", "Pd", "Pd", "Pd", "Pd", "Pd", "Pd", "Pd", "Pd", "Pd", "Pd", "Pd", "Pd", "Pd", "Pd", "Pd", "Pd", "Pd", "Pd", "Pd", "Pd", "Pd", "Pd", "Pd", "Pd", "Pd", "Pd", "Pd", "Pd", "Pd", "Pd", "Pt", "Pd", "Pd", "Pd", "Pd", "Pd", "Pd", "Pd", "Pd", "Pd", "Pd", "Pd", "Pd", "Pd", "Pd", "Pd", "Pd", "Pd", "Pd", "Pd", "Pd", "Pd", "Pd", "Pd", "Pd", "Pd", "Pd", "Pd", "Pd", "Pd", "Pd", "Pd", "Pd", "Pd", "Pd", "Pd", "Pd", "Pd", "Pd", "Pd", "Pd", "Pd", "Pd", "Pd", "Pd", "Pd", "Pd", "Pd", "Pd"], "cell": [[8.290332, -2.763444, 0.0], [2.763444, 8.290332, 0.0], [0.0, 0.0, 20.149965]], "positions": [[8.558848, 2.990101, 16.292804], [3.116053, 2.919339, 16.295729], [2.984332, 5.65862, 16.29896], [0.271682, 0.084687, 16.292478], [8.577469, 0.165616, 16.051608], [9.951714, 4.28916, 18.265531], [4.4388, 4.315426, 18.194648], [7.217619, 1.507083, 18.192044], [1.632363, 1.539202, 18.197234], [1.649989, 4.260948, 18.196711], [0.288212, 0.154572, 0.017728], [8.5691, 0.141605, 0.011034], [8.566959, 2.892738, 0.017925], [3.035418, 2.911339, 0.012461], [3.052985, 5.668037, 0.010332], [1.635291, 1.538967, 1.980115], [1.65255, 4.259193, 1.979452], [9.955246, 4.289436, 1.919928], [4.437927, 4.317958, 1.981633], [7.219397, 1.513974, 1.98228], [3.116703, 2.920385, 3.882308], [2.974398, 5.661507, 3.88274], [5.82126, 2.837667, 3.88561], [8.572337, 0.151361, 4.12598], [8.563317, 2.981479, 3.880579], [8.250036, 2.047759, 13.949374], [2.174273, 3.258019, 13.95507], [9.948792, 4.319641, 14.218518], [6.706492, -0.154397, 13.944081], [0.623144, 1.047006, 13.955907], [1.951024, 5.174759, 12.058169], [4.146021, 3.451715, 12.05598], [6.333783, 1.832903, 12.052518], [8.58167, 0.163671, 11.987683], [8.054777, 4.030264, 12.061788], [6.631518, -0.110925, 10.089969], [0.561492, 0.979707, 10.088709], [8.301942, 2.111185, 10.090065], [2.232338, 3.202077, 10.088978], [9.956459, 4.309264, 10.09006], [8.575058, 0.161419, 8.187532], [2.5271, 1.259073, 8.123953], [1.949835, 5.167675, 8.123989], [4.144228, 3.448083, 8.123433], [6.332447, 1.829596, 8.125623], [2.166329, 3.25364, 6.221553], [9.953625, 4.303576, 5.979488], [6.690187, -0.164604, 6.224461], [0.610441, 1.040443, 6.222284], [8.243607, 2.045048, 6.224106], [3.018751, 0.221626, 16.297894], [8.631634, 5.668982, 16.329898], [5.731758, 0.095723, 16.281108], [5.815538, 2.811875, 16.288555], [5.829268, 5.671233, 16.056977], [4.428572, 1.520403, 18.255917], [7.20026, -1.208179, 18.203337], [4.452656, 7.041976, 18.194967], [7.154083, 4.289324, 18.206376], [4.41086, -1.270742, 18.20352], [5.813509, 2.91614, 0.010797], [5.803277, 5.66855, 0.017552], [3.042157, 0.130709, 0.009858], [8.559939, 5.673795, 0.024408], [5.818022, 0.139733, 0.018196], [7.15873, 4.300108, 1.982218], [4.413134, -1.266288, 1.981931], [4.426934, 1.527431, 1.918152], [7.203724, -1.206698, 1.983243], [4.455336, 7.041051, 1.981554], [8.643468, 5.682999, 3.881184], [5.736484, 0.133793, 3.882803], [0.294699, 0.076467, 3.884281], [5.80721, 5.676443, 4.12526], [3.035219, 0.218782, 3.881404], [2.719873, -0.71874, 13.955373], [7.706782, 6.030195, 13.982926], [4.428207, 1.532803, 14.196737], [3.928656, 5.36637, 13.9557], [6.13789, 3.803754, 13.960261], [4.718484, -0.363236, 12.057503], [6.91283, -2.07874, 12.056338], [3.570713, 7.356998, 12.057687], [5.819499, 5.690159, 12.00065], [2.531084, 1.259651, 12.053419], [3.867075, 5.417887, 10.091542], [6.085958, 3.746838, 10.09182], [2.776937, -0.657268, 10.091195], [7.75894, 5.963327, 10.090129], [4.430874, 1.545221, 10.089874], [5.811964, 5.688226, 8.187143], [8.052694, 4.023618, 8.122791], [4.714719, -0.36014, 8.124491], [6.908307, -2.080149, 8.123018], [3.569616, 7.355141, 8.125131], [7.693817, 6.017818, 6.220254], [4.427608, 1.539262, 5.981412], [3.925652, 5.36256, 6.22485], [6.136476, 3.804833, 6.221962], [2.71799, -0.718953, 6.224429]]}}, {"cell": "Σ5(100) twist boundary with one Pt", "site": "in place of one Pd, 0.0 Å from site 2, 12 neighbours at 2.83–2.88 Å and the next at 3.87", "energy_from_the_grain_eV": 0.102, "k_mesh": [4, 4, 2], "energy_eV": -704117.05823626, "stress_GPa": [[2.199, 0.0, -0.0], [0.0, 2.199, 0.0], [-0.0, 0.0, -0.3034]], "total_site_moment_bohr_magnetons": 0.0, "start_made_by": "relaxation in the learned potential PET-OMat", "start_angstrom": {"symbols": ["Pd", "Pd", "Pd", "Pd", "Pd", "Pd", "Pd", "Pd", "Pd", "Pd", "Pd", "Pd", "Pd", "Pd", "Pd", "Pd", "Pd", "Pd", "Pd", "Pd", "Pd", "Pd", "Pd", "Pd", "Pd", "Pd", "Pd", "Pd", "Pd", "Pd", "Pd", "Pd", "Pd", "Pd", "Pd", "Pd", "Pd", "Pd", "Pd", "Pd", "Pd", "Pd", "Pd", "Pd", "Pd", "Pd", "Pd", "Pd", "Pd", "Pd", "Pd", "Pd", "Pd", "Pd", "Pd", "Pd", "Pd", "Pd", "Pd", "Pd", "Pd", "Pd", "Pd", "Pd", "Pd", "Pd", "Pd", "Pd", "Pd", "Pd", "Pd", "Pd", "Pd", "Pd", "Pd", "Pd", "Pd", "Pt", "Pd", "Pd", "Pd", "Pd", "Pd", "Pd", "Pd", "Pd", "Pd", "Pd", "Pd", "Pd", "Pd", "Pd", "Pd", "Pd", "Pd", "Pd", "Pd", "Pd", "Pd", "Pd"], "cell": [[8.290332, -2.763444, 0.0], [2.763444, 8.290332, 0.0], [0.0, 0.0, 20.149965]], "positions": [[8.563617, 2.987786, 16.296652], [3.127358, 2.928877, 16.295166], [2.975845, 5.670425, 16.296652], [0.293206, 0.082653, 16.296652], [8.573577, 0.153497, 16.053101], [9.955299, 4.298663, 18.26061], [4.44168, 4.329981, 18.199777], [7.223173, 1.521951, 18.199777], [1.63365, 1.548488, 18.199777], [1.656471, 4.265896, 18.194366], [0.286578, 0.164131, 0.013841], [8.573577, 0.153497, 0.015161], [8.570245, 2.906307, 0.013841], [3.035984, 2.922935, 0.016461], [3.057323, 5.677052, 0.013841], [1.635019, 1.547415, 1.98153], [1.653154, 4.269476, 1.981634], [9.955299, 4.298663, 1.918117], [4.440607, 4.328611, 1.98153], [7.221804, 1.523023, 1.98153], [3.118561, 2.928571, 3.882887], [2.975414, 5.669927, 3.882561], [5.821764, 2.84507, 3.882887], [8.573577, 0.153497, 4.125597], [8.563119, 2.988217, 3.882561], [8.260163, 2.033555, 13.955992], [2.176834, 3.234164, 13.956449], [9.955299, 4.298663, 14.199297], [6.679989, -0.163726, 13.956449], [0.59666, 1.036884, 13.955992], [1.951895, 5.158092, 12.056993], [4.144034, 3.436197, 12.058768], [6.32939, 1.819597, 12.058768], [8.573577, 0.153497, 11.994604], [8.051284, 4.011735, 12.056993], [6.628582, -0.120398, 10.089976], [0.560127, 0.97222, 10.094432], [8.296695, 2.098218, 10.094432], [2.228241, 3.190835, 10.089976], [9.955299, 4.298663, 10.091498], [8.573577, 0.153497, 8.188033], [2.524426, 1.250159, 8.123596], [1.949036, 5.158929, 8.125937], [4.143351, 3.439205, 8.123596], [6.332397, 1.820279, 8.123596], [2.166217, 3.245143, 6.223205], [9.955299, 4.298663, 5.981581], [6.690606, -0.174705, 6.223205], [0.611049, 1.032762, 6.223243], [8.245774, 2.037676, 6.223243], [3.034753, 0.234166, 16.295166], [8.644422, 5.690345, 16.296652], [5.729464, 0.141561, 16.295166], [5.822069, 2.836272, 16.295166], [5.810133, 5.680385, 16.053101], [4.428411, 1.535219, 18.269825], [7.200352, -1.195458, 18.194366], [4.461178, 7.05361, 18.194366], [7.159089, 4.30716, 18.194366], [4.415143, -1.259542, 18.199777], [5.816128, 2.927646, 0.016461], [5.810133, 5.680385, 0.015161], [3.040695, 0.142792, 0.016461], [8.562943, 5.683718, 0.013841], [5.820838, 0.147503, 0.016461], [7.162669, 4.310477, 1.981634], [4.416216, -1.258173, 1.98153], [4.428411, 1.535219, 1.91911], [7.203669, -1.199038, 1.981634], [4.457598, 7.050293, 1.981634], [8.644853, 5.690844, 3.882561], [5.738262, 0.141867, 3.882887], [0.293704, 0.082221, 3.882561], [5.810133, 5.680385, 4.125597], [3.035059, 0.225369, 3.882887], [2.729466, -0.716358, 13.956449], [7.690191, 5.993799, 13.955992], [4.428411, 1.535219, 14.206826], [3.930076, 5.366971, 13.955992], [6.127356, 3.786796, 13.956449], [4.712789, -0.365759, 12.058768], [6.904928, -2.087654, 12.056993], [3.568983, 7.349035, 12.056993], [5.810133, 5.680385, 11.994604], [2.527433, 1.250842, 12.058768], [3.865412, 5.403503, 10.094432], [6.084027, 3.735389, 10.089976], [2.772795, -0.664951, 10.089976], [7.754855, 5.957266, 10.094432], [4.428411, 1.535219, 10.084963], [5.810133, 5.680385, 8.188033], [8.052122, 4.014594, 8.125937], [4.713471, -0.368766, 8.123596], [6.907787, -2.088491, 8.125937], [3.568145, 7.346176, 8.125937], [7.694313, 6.008188, 6.223243], [4.428411, 1.535219, 5.980493], [3.925954, 5.352582, 6.223243], [6.138335, 3.797414, 6.223205], [2.718488, -0.726975, 6.223205]]}, "relaxed_by_dft_angstrom": {"symbols": ["Pd", "Pd", "Pd", "Pd", "Pd", "Pd", "Pd", "Pd", "Pd", "Pd", "Pd", "Pd", "Pd", "Pd", "Pd", "Pd", "Pd", "Pd", "Pd", "Pd", "Pd", "Pd", "Pd", "Pd", "Pd", "Pd", "Pd", "Pd", "Pd", "Pd", "Pd", "Pd", "Pd", "Pd", "Pd", "Pd", "Pd", "Pd", "Pd", "Pd", "Pd", "Pd", "Pd", "Pd", "Pd", "Pd", "Pd", "Pd", "Pd", "Pd", "Pd", "Pd", "Pd", "Pd", "Pd", "Pd", "Pd", "Pd", "Pd", "Pd", "Pd", "Pd", "Pd", "Pd", "Pd", "Pd", "Pd", "Pd", "Pd", "Pd", "Pd", "Pd", "Pd", "Pd", "Pd", "Pd", "Pd", "Pt", "Pd", "Pd", "Pd", "Pd", "Pd", "Pd", "Pd", "Pd", "Pd", "Pd", "Pd", "Pd", "Pd", "Pd", "Pd", "Pd", "Pd", "Pd", "Pd", "Pd", "Pd", "Pd"], "cell": [[8.290332, -2.763444, 0.0], [2.763444, 8.290332, 0.0], [0.0, 0.0, 20.149965]], "positions": [[8.563617, 2.987786, 16.296652], [3.127358, 2.928877, 16.295166], [2.975845, 5.670425, 16.296652], [0.293206, 0.082653, 16.296652], [8.573577, 0.153497, 16.053101], [9.955299, 4.298663, 18.26061], [4.44168, 4.329981, 18.199777], [7.223173, 1.521951, 18.199777], [1.63365, 1.548488, 18.199777], [1.656471, 4.265896, 18.194366], [0.286578, 0.164131, 0.013841], [8.573577, 0.153497, 0.015161], [8.570245, 2.906307, 0.013841], [3.035984, 2.922935, 0.016461], [3.057323, 5.677052, 0.013841], [1.635019, 1.547415, 1.98153], [1.653154, 4.269476, 1.981634], [9.955299, 4.298663, 1.918117], [4.440607, 4.328611, 1.98153], [7.221804, 1.523023, 1.98153], [3.118561, 2.928571, 3.882887], [2.975414, 5.669927, 3.882561], [5.821764, 2.84507, 3.882887], [8.573577, 0.153497, 4.125597], [8.563119, 2.988217, 3.882561], [8.260163, 2.033555, 13.955992], [2.176834, 3.234164, 13.956449], [9.955299, 4.298663, 14.199297], [6.679989, -0.163726, 13.956449], [0.59666, 1.036884, 13.955992], [1.951895, 5.158092, 12.056993], [4.144034, 3.436197, 12.058768], [6.32939, 1.819597, 12.058768], [8.573577, 0.153497, 11.994604], [8.051284, 4.011735, 12.056993], [6.628582, -0.120397, 10.089976], [0.560127, 0.97222, 10.094432], [8.296696, 2.098218, 10.094432], [2.228241, 3.190835, 10.089976], [9.955299, 4.298663, 10.091498], [8.573577, 0.153497, 8.188033], [2.524426, 1.250159, 8.123596], [1.949036, 5.158929, 8.125937], [4.143351, 3.439205, 8.123596], [6.332397, 1.820279, 8.123596], [2.166217, 3.245143, 6.223205], [9.955299, 4.298663, 5.981581], [6.690606, -0.174705, 6.223205], [0.611049, 1.032762, 6.223243], [8.245774, 2.037676, 6.223243], [3.034753, 0.234166, 16.295166], [8.644422, 5.690345, 16.296652], [5.729464, 0.141561, 16.295166], [5.822069, 2.836272, 16.295166], [5.810133, 5.680385, 16.053101], [4.428411, 1.535219, 18.269825], [7.200352, -1.195458, 18.194366], [4.461178, 7.05361, 18.194366], [7.159089, 4.30716, 18.194366], [4.415143, -1.259542, 18.199777], [5.816128, 2.927646, 0.016461], [5.810133, 5.680385, 0.015161], [3.040695, 0.142792, 0.016461], [8.562943, 5.683718, 0.013841], [5.820838, 0.147503, 0.016461], [7.162669, 4.310477, 1.981634], [4.416216, -1.258173, 1.98153], [4.428411, 1.535219, 1.91911], [7.203669, -1.199038, 1.981634], [4.457598, 7.050293, 1.981634], [8.644853, 5.690844, 3.882561], [5.738262, 0.141867, 3.882887], [0.293704, 0.082221, 3.882561], [5.810133, 5.680385, 4.125597], [3.035059, 0.225369, 3.882887], [2.729466, -0.716358, 13.956449], [7.690191, 5.993799, 13.955992], [4.428411, 1.535219, 14.206826], [3.930076, 5.366971, 13.955992], [6.127356, 3.786796, 13.956449], [4.712789, -0.365759, 12.058768], [6.904928, -2.087654, 12.056993], [3.568983, 7.349035, 12.056993], [5.810133, 5.680385, 11.994604], [2.527433, 1.250842, 12.058768], [3.865412, 5.403503, 10.094432], [6.084028, 3.735389, 10.089976], [2.772795, -0.664951, 10.089976], [7.754855, 5.957267, 10.094432], [4.428411, 1.535219, 10.084963], [5.810133, 5.680385, 8.188033], [8.052122, 4.014594, 8.125937], [4.713471, -0.368766, 8.123596], [6.907787, -2.088491, 8.125937], [3.568145, 7.346176, 8.125937], [7.694313, 6.008188, 6.223243], [4.428411, 1.535219, 5.980493], [3.925954, 5.352582, 6.223243], [6.138335, 3.797414, 6.223205], [2.718488, -0.726975, 6.223205]]}}], "run_times": ["r²SCAN equation of state in the DFT code (1 atoms): 6 s on 16 vCPUs (AMD EPYC).", "vibrations with the learned potential PET-OMat (108 atoms): 68 s on 16 vCPUs (Intel Xeon).", "search for sites, and vibrations, with the learned potential PET-OMat, 4 runs (88 to 108 atoms): 134 to 291 s each on 16 vCPUs (AMD EPYC).", "r²SCAN relaxation, 15 runs (88 to 108 atoms): 31 to 628 s each on 16 vCPUs (AMD EPYC, Intel Xeon).", "search for the boundary's structure with the learned potential PET-OMat, 3 runs (88 to 100 atoms): 54 to 67 s each on 16 vCPUs (AMD EPYC, Intel Xeon)."]}